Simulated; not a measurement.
{"series": "Single H atoms in oxygen vacancies in amorphous oxides with In:Ga:M = 1:1:1", "what_changes": "the cation M, with the O that keeps every cation fully oxidised, and the cells' size and rate of cooling where the members' names differ in them. Size alone can do as much as a cation, since In-rich cells of 60 metal atoms quenched 2 to 3% denser than those of 72. Films of In, Ga and Zn alone, but for In₂O₃ in its smaller cells, were quenched by another version of the learned potential", "about": "These values are gathered from the members' own records, and the series may have further members that aren't given here. A pair of members is compared in the methods that have both. The methods disagree on it if two put it in opposite orders, each by more than any stated margin, and it's otherwise too close to tell if one is within that margin. Signs are counted likewise. A percentage is null where the mean size is within the margin. Agreement between methods doesn't show that they're right.", "quantities": [{"quantity": "the share of sites that aren't at charge +1 with the Fermi level at the conduction edge, before any hop, in %", "methods_and_checks": [{"for": ["In:Ga:Mg = 1:1:1, in cells of 154 atoms, cooled at 30 K/ps", "In:Ga:Sn = 1:1:1, in cells of 152 atoms, cooled at 30 K/ps"], "about": "Plane-wave PAW DFT, in periodic amorphous cells of 52 to 72 metal atoms that a learned potential quenched and r²SCAN relaxed. r²SCAN found the structures, and the hybrids are single points there. DD-PBE0 has 1/ε∞ of exact exchange, and HISS is a double range-separated hybrid. \"HSE06, relaxed\" is no single point, but has each structure converged again in HSE06. At each charge DFT relaxed starting structures about the site, and for a full shell that stayed there a learned potential proposed more. The lowest form at the site was taken, which needn't be the lowest in the cell. Where hops were searched, it then settled, step by step, into any lower minimum that it reaches with its electrons kept, either over less than 0.2 eV or, if that minimum is no hop away, by a way no higher than its lowest hop. Values are for the settled form unless they say otherwise. Only forms with the H on metal were searched, and a hydroxyl beside trapped electrons may lie lower, as one did by 1.1 eV in r²SCAN in a cell of amorphous SnO₂. Further electrons count as the defect's if a metal within 4.2 Å of the H has a good share of them, so their trap may be a new bond beside it. Some starts at −1 moved metals, an O or the H by 1 to 3 Å to make room for one, and how fast such a form arises is unknown. The learned potential followed up only the first round of those starts, and only where that gave a new or lower form. A formation energy has the Fermi level at the conduction edge, counts O from ½O₂ and H from ½H₂ at rest, and has Kumagai and Oba's correction for a charge's images. A level (q/q′) is the Fermi level at which those charges tie. Levels are counted from the same method's conduction edge in the perfect cell, with its atoms at rest, so a negative one is in the gap and a positive one in the band. A site that traps nothing in r²SCAN counts as a donor in the hybrids too, in which no search was made. A random sample of defects was repeated, across some tens of amorphous oxides of In or Sn with various other cations. From each method's conduction edge, 136 levels lay on average 0.53 eV higher in r²SCAN than in the RPA with G₀W₀'s edge, and 0.38 higher in HSE06 (20 and 14% of G₀W₀'s gap). DD-PBE0's and HISS's differed from the RPA's by 2 and 4% of it (root mean squares), though their gaps are 19 and 23% wider. None of those was a one-electron level, or that of a hydroxyl's own search. Shallow forms may ionise in a larger cell. Nothing that this method gives for defects in this film has been checked against measurements. Against six measured amorphous oxides with Sn or Mg, HSE06's gaps were on average 31% too narrow, and HISS's and DD-PBE0's 12 and 15% off (root mean squares). What follows is of the same method in oxides of In, Ga and Zn alone. We found no measured thermodynamic level or formation energy of this defect in an amorphous film, so those and their trends with composition are unchecked. In crystalline ZnO, r²SCAN makes H on an O site a shallow donor, as is observed. Five of hydrogen's harmonic wavenumbers in crystalline ZnO and In₂O₃ were 5.3% from measured ones in r²SCAN (root mean square, with the stretches' anharmonicity taken out), which just misses our bar of 5%. This defect's two were 8% low and 5% high. HSE06's gap of amorphous InGaZnO₄ is 21% under measured ones, and DD-PBE0's and HISS's are 8 to 9% over."}, {"for": ["In:Ga:Zn = 1:1:1, in cells of 168 atoms, cooled at 10 K/ps"], "about": "Plane-wave PAW DFT, in periodic amorphous cells of about 72 metal atoms that a learned potential quenched and r²SCAN relaxed. r²SCAN found the structures, and the hybrids are single points there. DD-PBE0 has 1/ε∞ of exact exchange, and HISS is a double range-separated hybrid. \"HSE06, relaxed\" is no single point, but has each structure converged again in HSE06. At each charge DFT relaxed starting structures about the site, and for a full shell that stayed there a learned potential proposed more. The lowest form at the site was taken, which needn't be the lowest in the cell. Where hops were searched, it then settled, step by step, into any lower minimum that it reaches with its electrons kept, either over less than 0.2 eV or, if that minimum is no hop away, by a way no higher than its lowest hop. Values are for the settled form unless they say otherwise. Only forms with the H on metal were searched, and a hydroxyl beside trapped electrons may lie lower. Further electrons count as the defect's if a metal within 4.2 Å of the H has a good share of them, so their trap may be a new bond beside it. Some starts at −1 moved metals or an O by 1 to 3 Å to make room for one, and how fast such a form arises is unknown. The learned potential followed up only the first round of those starts, and only where that gave a new or lower form. A formation energy has the Fermi level at the conduction edge, counts O from ½O₂ and H from ½H₂ at rest, and has Kumagai and Oba's correction for a charge's images. A level (q/q′) is the Fermi level at which those charges tie. Levels are counted from the same method's conduction edge in the perfect cell, with its atoms at rest, so a negative one is in the gap and a positive one in the band. A site that traps nothing in r²SCAN counts as a donor in the hybrids too, in which no search was made. From each method's conduction edge, 29 levels lay on average 0.57 eV higher in r²SCAN than in the RPA with G₀W₀'s edge, and 0.40 higher in HSE06 (19 and 14% of G₀W₀'s gap). DD-PBE0's and HISS's differed from the RPA's by 2 and 5% of it (root mean squares), though their gaps are 17% wider. In a larger sample r²SCAN's offset from the RPA was about 60% greater in Ga₂O₃ than in In-rich films, and HSE06's 35% (from seven and eight levels), so both probably understate a fall in levels with Ga. Shallow forms may ionise in a larger cell, and are commonest in films with little Ga. We found no measured thermodynamic level or formation energy of this defect in an amorphous film, so those and their trends with composition are unchecked. In crystalline ZnO, r²SCAN makes H on an O site a shallow donor, as is observed. Five of hydrogen's harmonic wavenumbers in crystalline ZnO and In₂O₃ were 5.3% from measured ones in r²SCAN (root mean square, with the stretches' anharmonicity taken out), which just misses our bar of 5%. This defect's two were 8% low and 5% high. HSE06's gap of amorphous InGaZnO₄ is 21% under measured ones, and DD-PBE0's and HISS's are 8 to 9% over."}], "members": [{"member": "In:Ga:Mg = 1:1:1, in cells of 154 atoms, cooled at 30 K/ps", "note": "Of 12 sites.", "r²SCAN": 0.0, "HSE06": 17.0, "DD-PBE0": 83.0, "HISS": 58.0}, {"member": "In:Ga:Zn = 1:1:1, in cells of 168 atoms, cooled at 10 K/ps", "note": "Of 48 sites.", "r²SCAN": 0.0, "HSE06": 0.0, "DD-PBE0": 8.0, "HISS": 6.0}, {"member": "In:Ga:Sn = 1:1:1, in cells of 152 atoms, cooled at 30 K/ps", "note": "Of 6 sites.", "r²SCAN": 0.0, "HSE06": 0.0, "DD-PBE0": 0.0, "HISS": 17.0}], "agreement": {"margin": 29.0, "all methods": {"on_each_member's_sign": {"agree": 0, "disagree": 0, "too_close_to_tell": 3}, "on_each_pair's_order": {"agree": 0, "disagree": 0, "too_close_to_tell": 3}}, "HSE06 against r²SCAN": {"on_each_member's_sign": {"agree": 0, "disagree": 0, "too_close_to_tell": 3}, "on_each_pair's_order": {"agree": 0, "disagree": 0, "too_close_to_tell": 3}, "mean_difference": 5.67, "mean_absolute_difference_as_percent_of_the_mean_size": null, "mean_absolute_difference_in_changes_between_members_as_percent_of_their_mean_size": null}, "DD-PBE0 against r²SCAN": {"on_each_member's_sign": {"agree": 0, "disagree": 0, "too_close_to_tell": 3}, "on_each_pair's_order": {"agree": 0, "disagree": 0, "too_close_to_tell": 3}, "mean_difference": 30.3, "mean_absolute_difference_as_percent_of_the_mean_size": null, "mean_absolute_difference_in_changes_between_members_as_percent_of_their_mean_size": null}, "HISS against r²SCAN": {"on_each_member's_sign": {"agree": 0, "disagree": 0, "too_close_to_tell": 3}, "on_each_pair's_order": {"agree": 0, "disagree": 0, "too_close_to_tell": 3}, "mean_difference": 27.0, "mean_absolute_difference_as_percent_of_the_mean_size": null, "mean_absolute_difference_in_changes_between_members_as_percent_of_their_mean_size": null}}}, {"quantity": "the mean over sites of the level (+1/−1) from the conduction edge, in eV", "methods_and_checks": [{"for": ["In:Ga:Mg = 1:1:1, in cells of 154 atoms, cooled at 30 K/ps", "In:Ga:Sn = 1:1:1, in cells of 152 atoms, cooled at 30 K/ps"], "about": "Plane-wave PAW DFT, in periodic amorphous cells of 52 to 72 metal atoms that a learned potential quenched and r²SCAN relaxed. r²SCAN found the structures, and the hybrids are single points there. DD-PBE0 has 1/ε∞ of exact exchange, and HISS is a double range-separated hybrid. \"HSE06, relaxed\" is no single point, but has each structure converged again in HSE06. At each charge DFT relaxed starting structures about the site, and for a full shell that stayed there a learned potential proposed more. The lowest form at the site was taken, which needn't be the lowest in the cell. Where hops were searched, it then settled, step by step, into any lower minimum that it reaches with its electrons kept, either over less than 0.2 eV or, if that minimum is no hop away, by a way no higher than its lowest hop. Values are for the settled form unless they say otherwise. Only forms with the H on metal were searched, and a hydroxyl beside trapped electrons may lie lower, as one did by 1.1 eV in r²SCAN in a cell of amorphous SnO₂. Further electrons count as the defect's if a metal within 4.2 Å of the H has a good share of them, so their trap may be a new bond beside it. Some starts at −1 moved metals, an O or the H by 1 to 3 Å to make room for one, and how fast such a form arises is unknown. The learned potential followed up only the first round of those starts, and only where that gave a new or lower form. A formation energy has the Fermi level at the conduction edge, counts O from ½O₂ and H from ½H₂ at rest, and has Kumagai and Oba's correction for a charge's images. A level (q/q′) is the Fermi level at which those charges tie. Levels are counted from the same method's conduction edge in the perfect cell, with its atoms at rest, so a negative one is in the gap and a positive one in the band. A site that has no such form, as one that traps nothing, has no value. Two sites of a cell that give the same values, as where they lead to one form, count once. The methods share their sites, so they can agree on a difference that is only the sites' scatter, and the margin is only about one standard error of a difference. A random sample of defects was repeated, across some tens of amorphous oxides of In or Sn with various other cations. From each method's conduction edge, 136 levels lay on average 0.53 eV higher in r²SCAN than in the RPA with G₀W₀'s edge, and 0.38 higher in HSE06 (20 and 14% of G₀W₀'s gap). DD-PBE0's and HISS's differed from the RPA's by 2 and 4% of it (root mean squares), though their gaps are 19 and 23% wider. None of those was a one-electron level, or that of a hydroxyl's own search. Shallow forms may ionise in a larger cell. Nothing that this method gives for defects in this film has been checked against measurements. Against six measured amorphous oxides with Sn or Mg, HSE06's gaps were on average 31% too narrow, and HISS's and DD-PBE0's 12 and 15% off (root mean squares). What follows is of the same method in oxides of In, Ga and Zn alone. We found no measured thermodynamic level or formation energy of this defect in an amorphous film, so those and their trends with composition are unchecked. In crystalline ZnO, r²SCAN makes H on an O site a shallow donor, as is observed. Five of hydrogen's harmonic wavenumbers in crystalline ZnO and In₂O₃ were 5.3% from measured ones in r²SCAN (root mean square, with the stretches' anharmonicity taken out), which just misses our bar of 5%. This defect's two were 8% low and 5% high. HSE06's gap of amorphous InGaZnO₄ is 21% under measured ones, and DD-PBE0's and HISS's are 8 to 9% over."}, {"for": ["In:Ga:Zn = 1:1:1, in cells of 168 atoms, cooled at 10 K/ps"], "about": "Plane-wave PAW DFT, in periodic amorphous cells of about 72 metal atoms that a learned potential quenched and r²SCAN relaxed. r²SCAN found the structures, and the hybrids are single points there. DD-PBE0 has 1/ε∞ of exact exchange, and HISS is a double range-separated hybrid. \"HSE06, relaxed\" is no single point, but has each structure converged again in HSE06. At each charge DFT relaxed starting structures about the site, and for a full shell that stayed there a learned potential proposed more. The lowest form at the site was taken, which needn't be the lowest in the cell. Where hops were searched, it then settled, step by step, into any lower minimum that it reaches with its electrons kept, either over less than 0.2 eV or, if that minimum is no hop away, by a way no higher than its lowest hop. Values are for the settled form unless they say otherwise. Only forms with the H on metal were searched, and a hydroxyl beside trapped electrons may lie lower. Further electrons count as the defect's if a metal within 4.2 Å of the H has a good share of them, so their trap may be a new bond beside it. Some starts at −1 moved metals or an O by 1 to 3 Å to make room for one, and how fast such a form arises is unknown. The learned potential followed up only the first round of those starts, and only where that gave a new or lower form. A formation energy has the Fermi level at the conduction edge, counts O from ½O₂ and H from ½H₂ at rest, and has Kumagai and Oba's correction for a charge's images. A level (q/q′) is the Fermi level at which those charges tie. Levels are counted from the same method's conduction edge in the perfect cell, with its atoms at rest, so a negative one is in the gap and a positive one in the band. A site that has no such form, as one that traps nothing, has no value. Two sites of a cell that give the same values, as where they lead to one form, count once. The methods share their sites, so they can agree on a difference that is only the sites' scatter, and the margin is only about one standard error of a difference. From each method's conduction edge, 29 levels lay on average 0.57 eV higher in r²SCAN than in the RPA with G₀W₀'s edge, and 0.40 higher in HSE06 (19 and 14% of G₀W₀'s gap). DD-PBE0's and HISS's differed from the RPA's by 2 and 5% of it (root mean squares), though their gaps are 17% wider. In a larger sample r²SCAN's offset from the RPA was about 60% greater in Ga₂O₃ than in In-rich films, and HSE06's 35% (from seven and eight levels), so both probably understate a fall in levels with Ga. Shallow forms may ionise in a larger cell, and are commonest in films with little Ga. We found no measured thermodynamic level or formation energy of this defect in an amorphous film, so those and their trends with composition are unchecked. In crystalline ZnO, r²SCAN makes H on an O site a shallow donor, as is observed. Five of hydrogen's harmonic wavenumbers in crystalline ZnO and In₂O₃ were 5.3% from measured ones in r²SCAN (root mean square, with the stretches' anharmonicity taken out), which just misses our bar of 5%. This defect's two were 8% low and 5% high. HSE06's gap of amorphous InGaZnO₄ is 21% under measured ones, and DD-PBE0's and HISS's are 8 to 9% over."}], "members": [{"member": "In:Ga:Mg = 1:1:1, in cells of 154 atoms, cooled at 30 K/ps", "note": "Over 12 of 12 sites, with a standard error of about 0.09. At 2 of those 12 sites it rests on a form that is shallow in r²SCAN, with a filled level over the conduction edge or within 0.3 eV of it, and half or more of such forms ionised in a larger cell of an In–Ga–Zn oxide.", "r²SCAN": 0.47, "HSE06": 0.28, "DD-PBE0": -0.19, "HISS": 0.0, "HSE06, relaxed": 0.24}, {"member": "In:Ga:Zn = 1:1:1, in cells of 168 atoms, cooled at 10 K/ps", "note": "Over 46 of 48 sites, with a standard error of about 0.04. At 24 of those 46 sites it rests on a form that is shallow in r²SCAN, with a filled level over the conduction edge or within 0.3 eV of it, and half or more of such forms ionised in a larger cell.", "r²SCAN": 0.88, "HSE06": 0.69, "DD-PBE0": 0.3, "HISS": 0.42, "HSE06, relaxed": 0.65}, {"member": "In:Ga:Sn = 1:1:1, in cells of 152 atoms, cooled at 30 K/ps", "note": "Over 6 of 6 sites, with a standard error of about 0.10. At 2 of the film's sites the form at charge −1 lies over 1 eV above another trap that its search found, and such sites raise the mean. At 3 of those 6 sites it rests on a form that is shallow in r²SCAN, with a filled level over the conduction edge or within 0.3 eV of it, and half or more of such forms ionised in a larger cell of an In–Ga–Zn oxide.", "r²SCAN": 0.9, "HSE06": 0.74, "DD-PBE0": 0.37, "HISS": 0.43, "HSE06, relaxed": 0.68}], "agreement": {"margin": 0.15, "all methods": {"on_each_member's_sign": {"agree": 2, "disagree": 1}, "on_each_pair's_order": {"agree": 2, "disagree": 0, "too_close_to_tell": 1}}, "HSE06 against r²SCAN": {"on_each_member's_sign": {"agree": 3, "disagree": 0}, "on_each_pair's_order": {"agree": 2, "disagree": 0, "too_close_to_tell": 1}, "mean_difference": -0.18, "mean_absolute_difference_as_percent_of_the_mean_size": 24.0, "mean_absolute_difference_in_changes_between_members_as_percent_of_their_mean_size": 7.0}, "DD-PBE0 against r²SCAN": {"on_each_member's_sign": {"agree": 2, "disagree": 1}, "on_each_pair's_order": {"agree": 2, "disagree": 0, "too_close_to_tell": 1}, "mean_difference": -0.59, "mean_absolute_difference_as_percent_of_the_mean_size": 78.7, "mean_absolute_difference_in_changes_between_members_as_percent_of_their_mean_size": 30.2}, "HISS against r²SCAN": {"on_each_member's_sign": {"agree": 2, "disagree": 0, "too_close_to_tell": 1}, "on_each_pair's_order": {"agree": 2, "disagree": 0, "too_close_to_tell": 1}, "mean_difference": -0.467, "mean_absolute_difference_as_percent_of_the_mean_size": 62.2, "mean_absolute_difference_in_changes_between_members_as_percent_of_their_mean_size": 2.3}, "HSE06, relaxed against r²SCAN": {"on_each_member's_sign": {"agree": 3, "disagree": 0}, "on_each_pair's_order": {"agree": 2, "disagree": 0, "too_close_to_tell": 1}, "mean_difference": -0.227, "mean_absolute_difference_as_percent_of_the_mean_size": 30.2, "mean_absolute_difference_in_changes_between_members_as_percent_of_their_mean_size": 2.3}}}, {"quantity": "the mean over sites of the level (+1/−1) from the conduction edge once each charge has made the most downhill of its lowest few hops, if any, in eV", "methods_and_checks": [{"for": ["In:Ga:Mg = 1:1:1, in cells of 154 atoms, cooled at 30 K/ps", "In:Ga:Sn = 1:1:1, in cells of 152 atoms, cooled at 30 K/ps"], "about": "Plane-wave PAW DFT, in periodic amorphous cells of 52 to 72 metal atoms that a learned potential quenched and r²SCAN relaxed. r²SCAN found the structures, and the hybrids are single points there. DD-PBE0 has 1/ε∞ of exact exchange, and HISS is a double range-separated hybrid. \"HSE06, relaxed\" is no single point, but has each structure converged again in HSE06. At each charge DFT relaxed starting structures about the site, and for a full shell that stayed there a learned potential proposed more. The lowest form at the site was taken, which needn't be the lowest in the cell. Where hops were searched, it then settled, step by step, into any lower minimum that it reaches with its electrons kept, either over less than 0.2 eV or, if that minimum is no hop away, by a way no higher than its lowest hop. Values are for the settled form unless they say otherwise. Only forms with the H on metal were searched, and a hydroxyl beside trapped electrons may lie lower, as one did by 1.1 eV in r²SCAN in a cell of amorphous SnO₂. Further electrons count as the defect's if a metal within 4.2 Å of the H has a good share of them, so their trap may be a new bond beside it. Some starts at −1 moved metals, an O or the H by 1 to 3 Å to make room for one, and how fast such a form arises is unknown. The learned potential followed up only the first round of those starts, and only where that gave a new or lower form. A formation energy has the Fermi level at the conduction edge, counts O from ½O₂ and H from ½H₂ at rest, and has Kumagai and Oba's correction for a charge's images. A level (q/q′) is the Fermi level at which those charges tie. Levels are counted from the same method's conduction edge in the perfect cell, with its atoms at rest, so a negative one is in the gap and a positive one in the band. A site that has no such form, as one that traps nothing, has no value. Two sites of a cell that give the same values, as where they lead to one form, count once. The methods share their sites, so they can agree on a difference that is only the sites' scatter, and the margin is only about one standard error of a difference. A random sample of defects was repeated, across some tens of amorphous oxides of In or Sn with various other cations. From each method's conduction edge, 136 levels lay on average 0.53 eV higher in r²SCAN than in the RPA with G₀W₀'s edge, and 0.38 higher in HSE06 (20 and 14% of G₀W₀'s gap). DD-PBE0's and HISS's differed from the RPA's by 2 and 4% of it (root mean squares), though their gaps are 19 and 23% wider. None of those was a one-electron level, or that of a hydroxyl's own search. Shallow forms may ionise in a larger cell. Nothing that this method gives for defects in this film has been checked against measurements. Against six measured amorphous oxides with Sn or Mg, HSE06's gaps were on average 31% too narrow, and HISS's and DD-PBE0's 12 and 15% off (root mean squares). What follows is of the same method in oxides of In, Ga and Zn alone. We found no measured thermodynamic level or formation energy of this defect in an amorphous film, so those and their trends with composition are unchecked. In crystalline ZnO, r²SCAN makes H on an O site a shallow donor, as is observed. Five of hydrogen's harmonic wavenumbers in crystalline ZnO and In₂O₃ were 5.3% from measured ones in r²SCAN (root mean square, with the stretches' anharmonicity taken out), which just misses our bar of 5%. This defect's two were 8% low and 5% high. HSE06's gap of amorphous InGaZnO₄ is 21% under measured ones, and DD-PBE0's and HISS's are 8 to 9% over."}, {"for": ["In:Ga:Zn = 1:1:1, in cells of 168 atoms, cooled at 10 K/ps"], "about": "Plane-wave PAW DFT, in periodic amorphous cells of about 72 metal atoms that a learned potential quenched and r²SCAN relaxed. r²SCAN found the structures, and the hybrids are single points there. DD-PBE0 has 1/ε∞ of exact exchange, and HISS is a double range-separated hybrid. \"HSE06, relaxed\" is no single point, but has each structure converged again in HSE06. At each charge DFT relaxed starting structures about the site, and for a full shell that stayed there a learned potential proposed more. The lowest form at the site was taken, which needn't be the lowest in the cell. Where hops were searched, it then settled, step by step, into any lower minimum that it reaches with its electrons kept, either over less than 0.2 eV or, if that minimum is no hop away, by a way no higher than its lowest hop. Values are for the settled form unless they say otherwise. Only forms with the H on metal were searched, and a hydroxyl beside trapped electrons may lie lower. Further electrons count as the defect's if a metal within 4.2 Å of the H has a good share of them, so their trap may be a new bond beside it. Some starts at −1 moved metals or an O by 1 to 3 Å to make room for one, and how fast such a form arises is unknown. The learned potential followed up only the first round of those starts, and only where that gave a new or lower form. A formation energy has the Fermi level at the conduction edge, counts O from ½O₂ and H from ½H₂ at rest, and has Kumagai and Oba's correction for a charge's images. A level (q/q′) is the Fermi level at which those charges tie. Levels are counted from the same method's conduction edge in the perfect cell, with its atoms at rest, so a negative one is in the gap and a positive one in the band. A site that has no such form, as one that traps nothing, has no value. Two sites of a cell that give the same values, as where they lead to one form, count once. The methods share their sites, so they can agree on a difference that is only the sites' scatter, and the margin is only about one standard error of a difference. From each method's conduction edge, 29 levels lay on average 0.57 eV higher in r²SCAN than in the RPA with G₀W₀'s edge, and 0.40 higher in HSE06 (19 and 14% of G₀W₀'s gap). DD-PBE0's and HISS's differed from the RPA's by 2 and 5% of it (root mean squares), though their gaps are 17% wider. In a larger sample r²SCAN's offset from the RPA was about 60% greater in Ga₂O₃ than in In-rich films, and HSE06's 35% (from seven and eight levels), so both probably understate a fall in levels with Ga. Shallow forms may ionise in a larger cell, and are commonest in films with little Ga. We found no measured thermodynamic level or formation energy of this defect in an amorphous film, so those and their trends with composition are unchecked. In crystalline ZnO, r²SCAN makes H on an O site a shallow donor, as is observed. Five of hydrogen's harmonic wavenumbers in crystalline ZnO and In₂O₃ were 5.3% from measured ones in r²SCAN (root mean square, with the stretches' anharmonicity taken out), which just misses our bar of 5%. This defect's two were 8% low and 5% high. HSE06's gap of amorphous InGaZnO₄ is 21% under measured ones, and DD-PBE0's and HISS's are 8 to 9% over."}], "members": [{"member": "In:Ga:Mg = 1:1:1, in cells of 154 atoms, cooled at 30 K/ps", "note": "Over 12 of 12 sites, with a standard error of about 0.08. At 2 of those 12 sites it rests on a form that is shallow in r²SCAN, with a filled level over the conduction edge or within 0.3 eV of it, and half or more of such forms ionised in a larger cell of an In–Ga–Zn oxide.", "r²SCAN": 0.58, "HSE06": 0.41, "DD-PBE0": -0.06, "HISS": 0.11, "HSE06, relaxed": 0.37}, {"member": "In:Ga:Zn = 1:1:1, in cells of 168 atoms, cooled at 10 K/ps", "note": "Over 45 of 48 sites, with a standard error of about 0.04. At 23 of those 45 sites it rests on a form that is shallow in r²SCAN, with a filled level over the conduction edge or within 0.3 eV of it, and half or more of such forms ionised in a larger cell.", "r²SCAN": 0.95, "HSE06": 0.76, "DD-PBE0": 0.37, "HISS": 0.47, "HSE06, relaxed": 0.73}, {"member": "In:Ga:Sn = 1:1:1, in cells of 152 atoms, cooled at 30 K/ps", "note": "Over 6 of 6 sites, with a standard error of about 0.14. At 2 of the film's sites the form at charge −1 lies over 1 eV above another trap that its search found, and such sites raise the mean. At 3 of those 6 sites it rests on a form that is shallow in r²SCAN, with a filled level over the conduction edge or within 0.3 eV of it, and half or more of such forms ionised in a larger cell of an In–Ga–Zn oxide.", "r²SCAN": 1.04, "HSE06": 0.88, "DD-PBE0": 0.51, "HISS": 0.5, "HSE06, relaxed": 0.82}], "agreement": {"margin": 0.2, "all methods": {"on_each_member's_sign": {"agree": 2, "disagree": 0, "too_close_to_tell": 1}, "on_each_pair's_order": {"agree": 2, "disagree": 0, "too_close_to_tell": 1}}, "HSE06 against r²SCAN": {"on_each_member's_sign": {"agree": 3, "disagree": 0}, "on_each_pair's_order": {"agree": 2, "disagree": 0, "too_close_to_tell": 1}, "mean_difference": -0.173, "mean_absolute_difference_as_percent_of_the_mean_size": 20.2, "mean_absolute_difference_in_changes_between_members_as_percent_of_their_mean_size": 6.5}, "DD-PBE0 against r²SCAN": {"on_each_member's_sign": {"agree": 2, "disagree": 0, "too_close_to_tell": 1}, "on_each_pair's_order": {"agree": 2, "disagree": 0, "too_close_to_tell": 1}, "mean_difference": -0.583, "mean_absolute_difference_as_percent_of_the_mean_size": 68.1, "mean_absolute_difference_in_changes_between_members_as_percent_of_their_mean_size": 23.9}, "HISS against r²SCAN": {"on_each_member's_sign": {"agree": 2, "disagree": 0, "too_close_to_tell": 1}, "on_each_pair's_order": {"agree": 2, "disagree": 0, "too_close_to_tell": 1}, "mean_difference": -0.497, "mean_absolute_difference_as_percent_of_the_mean_size": 58.0, "mean_absolute_difference_in_changes_between_members_as_percent_of_their_mean_size": 15.2}, "HSE06, relaxed against r²SCAN": {"on_each_member's_sign": {"agree": 3, "disagree": 0}, "on_each_pair's_order": {"agree": 2, "disagree": 0, "too_close_to_tell": 1}, "mean_difference": -0.217, "mean_absolute_difference_as_percent_of_the_mean_size": 25.3, "mean_absolute_difference_in_changes_between_members_as_percent_of_their_mean_size": 2.2}}}, {"quantity": "the mean over sites of the formation energy at charge +1, in eV", "methods_and_checks": [{"for": ["In:Ga:Mg = 1:1:1, in cells of 154 atoms, cooled at 30 K/ps", "In:Ga:Sn = 1:1:1, in cells of 152 atoms, cooled at 30 K/ps"], "about": "Plane-wave PAW DFT, in periodic amorphous cells of 52 to 72 metal atoms that a learned potential quenched and r²SCAN relaxed. r²SCAN found the structures, and the hybrids are single points there. DD-PBE0 has 1/ε∞ of exact exchange, and HISS is a double range-separated hybrid. \"HSE06, relaxed\" is no single point, but has each structure converged again in HSE06. At each charge DFT relaxed starting structures about the site, and for a full shell that stayed there a learned potential proposed more. The lowest form at the site was taken, which needn't be the lowest in the cell. Where hops were searched, it then settled, step by step, into any lower minimum that it reaches with its electrons kept, either over less than 0.2 eV or, if that minimum is no hop away, by a way no higher than its lowest hop. Values are for the settled form unless they say otherwise. Only forms with the H on metal were searched, and a hydroxyl beside trapped electrons may lie lower, as one did by 1.1 eV in r²SCAN in a cell of amorphous SnO₂. Further electrons count as the defect's if a metal within 4.2 Å of the H has a good share of them, so their trap may be a new bond beside it. Some starts at −1 moved metals, an O or the H by 1 to 3 Å to make room for one, and how fast such a form arises is unknown. The learned potential followed up only the first round of those starts, and only where that gave a new or lower form. A formation energy has the Fermi level at the conduction edge, counts O from ½O₂ and H from ½H₂ at rest, and has Kumagai and Oba's correction for a charge's images. A level (q/q′) is the Fermi level at which those charges tie. Levels are counted from the same method's conduction edge in the perfect cell, with its atoms at rest, so a negative one is in the gap and a positive one in the band. A site that has no such form, as one that traps nothing, has no value. Two sites of a cell that give the same values, as where they lead to one form, count once. The methods share their sites, so they can agree on a difference that is only the sites' scatter, and the margin is only about one standard error of a difference. A random sample of defects was repeated, across some tens of amorphous oxides of In or Sn with various other cations. From each method's conduction edge, 136 levels lay on average 0.53 eV higher in r²SCAN than in the RPA with G₀W₀'s edge, and 0.38 higher in HSE06 (20 and 14% of G₀W₀'s gap). DD-PBE0's and HISS's differed from the RPA's by 2 and 4% of it (root mean squares), though their gaps are 19 and 23% wider. None of those was a one-electron level, or that of a hydroxyl's own search. Shallow forms may ionise in a larger cell. Nothing that this method gives for defects in this film has been checked against measurements. Against six measured amorphous oxides with Sn or Mg, HSE06's gaps were on average 31% too narrow, and HISS's and DD-PBE0's 12 and 15% off (root mean squares). What follows is of the same method in oxides of In, Ga and Zn alone. We found no measured thermodynamic level or formation energy of this defect in an amorphous film, so those and their trends with composition are unchecked. In crystalline ZnO, r²SCAN makes H on an O site a shallow donor, as is observed. Five of hydrogen's harmonic wavenumbers in crystalline ZnO and In₂O₃ were 5.3% from measured ones in r²SCAN (root mean square, with the stretches' anharmonicity taken out), which just misses our bar of 5%. This defect's two were 8% low and 5% high. HSE06's gap of amorphous InGaZnO₄ is 21% under measured ones, and DD-PBE0's and HISS's are 8 to 9% over."}, {"for": ["In:Ga:Zn = 1:1:1, in cells of 168 atoms, cooled at 10 K/ps"], "about": "Plane-wave PAW DFT, in periodic amorphous cells of about 72 metal atoms that a learned potential quenched and r²SCAN relaxed. r²SCAN found the structures, and the hybrids are single points there. DD-PBE0 has 1/ε∞ of exact exchange, and HISS is a double range-separated hybrid. \"HSE06, relaxed\" is no single point, but has each structure converged again in HSE06. At each charge DFT relaxed starting structures about the site, and for a full shell that stayed there a learned potential proposed more. The lowest form at the site was taken, which needn't be the lowest in the cell. Where hops were searched, it then settled, step by step, into any lower minimum that it reaches with its electrons kept, either over less than 0.2 eV or, if that minimum is no hop away, by a way no higher than its lowest hop. Values are for the settled form unless they say otherwise. Only forms with the H on metal were searched, and a hydroxyl beside trapped electrons may lie lower. Further electrons count as the defect's if a metal within 4.2 Å of the H has a good share of them, so their trap may be a new bond beside it. Some starts at −1 moved metals or an O by 1 to 3 Å to make room for one, and how fast such a form arises is unknown. The learned potential followed up only the first round of those starts, and only where that gave a new or lower form. A formation energy has the Fermi level at the conduction edge, counts O from ½O₂ and H from ½H₂ at rest, and has Kumagai and Oba's correction for a charge's images. A level (q/q′) is the Fermi level at which those charges tie. Levels are counted from the same method's conduction edge in the perfect cell, with its atoms at rest, so a negative one is in the gap and a positive one in the band. A site that has no such form, as one that traps nothing, has no value. Two sites of a cell that give the same values, as where they lead to one form, count once. The methods share their sites, so they can agree on a difference that is only the sites' scatter, and the margin is only about one standard error of a difference. From each method's conduction edge, 29 levels lay on average 0.57 eV higher in r²SCAN than in the RPA with G₀W₀'s edge, and 0.40 higher in HSE06 (19 and 14% of G₀W₀'s gap). DD-PBE0's and HISS's differed from the RPA's by 2 and 5% of it (root mean squares), though their gaps are 17% wider. In a larger sample r²SCAN's offset from the RPA was about 60% greater in Ga₂O₃ than in In-rich films, and HSE06's 35% (from seven and eight levels), so both probably understate a fall in levels with Ga. Shallow forms may ionise in a larger cell, and are commonest in films with little Ga. We found no measured thermodynamic level or formation energy of this defect in an amorphous film, so those and their trends with composition are unchecked. In crystalline ZnO, r²SCAN makes H on an O site a shallow donor, as is observed. Five of hydrogen's harmonic wavenumbers in crystalline ZnO and In₂O₃ were 5.3% from measured ones in r²SCAN (root mean square, with the stretches' anharmonicity taken out), which just misses our bar of 5%. This defect's two were 8% low and 5% high. HSE06's gap of amorphous InGaZnO₄ is 21% under measured ones, and DD-PBE0's and HISS's are 8 to 9% over."}], "members": [{"member": "In:Ga:Mg = 1:1:1, in cells of 154 atoms, cooled at 30 K/ps", "note": "Over 12 of 12 sites, with a standard error of about 0.12.", "r²SCAN": 3.63, "HSE06": 3.62, "DD-PBE0": 4.13, "HISS": 4.18, "HSE06, relaxed": 3.65}, {"member": "In:Ga:Zn = 1:1:1, in cells of 168 atoms, cooled at 10 K/ps", "note": "Over 46 of 48 sites, with a standard error of about 0.05.", "r²SCAN": 3.04, "HSE06": 3.08, "DD-PBE0": 3.51, "HISS": 3.67, "HSE06, relaxed": 3.11}, {"member": "In:Ga:Sn = 1:1:1, in cells of 152 atoms, cooled at 30 K/ps", "note": "Over 6 of 6 sites, with a standard error of about 0.09.", "r²SCAN": 3.26, "HSE06": 3.29, "DD-PBE0": 3.7, "HISS": 4.0, "HSE06, relaxed": 3.35}], "agreement": {"margin": 0.17, "all methods": {"on_each_member's_sign": {"agree": 3, "disagree": 0}, "on_each_pair's_order": {"agree": 3, "disagree": 0}}, "HSE06 against r²SCAN": {"on_each_member's_sign": {"agree": 3, "disagree": 0}, "on_each_pair's_order": {"agree": 3, "disagree": 0}, "mean_difference": 0.02, "mean_absolute_difference_as_percent_of_the_mean_size": 0.8, "mean_absolute_difference_in_changes_between_members_as_percent_of_their_mean_size": 8.5}, "DD-PBE0 against r²SCAN": {"on_each_member's_sign": {"agree": 3, "disagree": 0}, "on_each_pair's_order": {"agree": 3, "disagree": 0}, "mean_difference": 0.47, "mean_absolute_difference_as_percent_of_the_mean_size": 14.2, "mean_absolute_difference_in_changes_between_members_as_percent_of_their_mean_size": 10.2}, "HISS against r²SCAN": {"on_each_member's_sign": {"agree": 3, "disagree": 0}, "on_each_pair's_order": {"agree": 3, "disagree": 0}, "mean_difference": 0.64, "mean_absolute_difference_as_percent_of_the_mean_size": 19.3, "mean_absolute_difference_in_changes_between_members_as_percent_of_their_mean_size": 32.2}, "HSE06, relaxed against r²SCAN": {"on_each_member's_sign": {"agree": 3, "disagree": 0}, "on_each_pair's_order": {"agree": 3, "disagree": 0}, "mean_difference": 0.06, "mean_absolute_difference_as_percent_of_the_mean_size": 1.8, "mean_absolute_difference_in_changes_between_members_as_percent_of_their_mean_size": 11.9}}}, {"quantity": "the mean over sites of the formation energy at charge −1, in eV", "methods_and_checks": [{"for": ["In:Ga:Mg = 1:1:1, in cells of 154 atoms, cooled at 30 K/ps", "In:Ga:Sn = 1:1:1, in cells of 152 atoms, cooled at 30 K/ps"], "about": "Plane-wave PAW DFT, in periodic amorphous cells of 52 to 72 metal atoms that a learned potential quenched and r²SCAN relaxed. r²SCAN found the structures, and the hybrids are single points there. DD-PBE0 has 1/ε∞ of exact exchange, and HISS is a double range-separated hybrid. \"HSE06, relaxed\" is no single point, but has each structure converged again in HSE06. At each charge DFT relaxed starting structures about the site, and for a full shell that stayed there a learned potential proposed more. The lowest form at the site was taken, which needn't be the lowest in the cell. Where hops were searched, it then settled, step by step, into any lower minimum that it reaches with its electrons kept, either over less than 0.2 eV or, if that minimum is no hop away, by a way no higher than its lowest hop. Values are for the settled form unless they say otherwise. Only forms with the H on metal were searched, and a hydroxyl beside trapped electrons may lie lower, as one did by 1.1 eV in r²SCAN in a cell of amorphous SnO₂. Further electrons count as the defect's if a metal within 4.2 Å of the H has a good share of them, so their trap may be a new bond beside it. Some starts at −1 moved metals, an O or the H by 1 to 3 Å to make room for one, and how fast such a form arises is unknown. The learned potential followed up only the first round of those starts, and only where that gave a new or lower form. A formation energy has the Fermi level at the conduction edge, counts O from ½O₂ and H from ½H₂ at rest, and has Kumagai and Oba's correction for a charge's images. A level (q/q′) is the Fermi level at which those charges tie. Levels are counted from the same method's conduction edge in the perfect cell, with its atoms at rest, so a negative one is in the gap and a positive one in the band. A site that has no such form, as one that traps nothing, has no value. Two sites of a cell that give the same values, as where they lead to one form, count once. The methods share their sites, so they can agree on a difference that is only the sites' scatter, and the margin is only about one standard error of a difference. A random sample of defects was repeated, across some tens of amorphous oxides of In or Sn with various other cations. From each method's conduction edge, 136 levels lay on average 0.53 eV higher in r²SCAN than in the RPA with G₀W₀'s edge, and 0.38 higher in HSE06 (20 and 14% of G₀W₀'s gap). DD-PBE0's and HISS's differed from the RPA's by 2 and 4% of it (root mean squares), though their gaps are 19 and 23% wider. None of those was a one-electron level, or that of a hydroxyl's own search. Shallow forms may ionise in a larger cell. Nothing that this method gives for defects in this film has been checked against measurements. Against six measured amorphous oxides with Sn or Mg, HSE06's gaps were on average 31% too narrow, and HISS's and DD-PBE0's 12 and 15% off (root mean squares). What follows is of the same method in oxides of In, Ga and Zn alone. We found no measured thermodynamic level or formation energy of this defect in an amorphous film, so those and their trends with composition are unchecked. In crystalline ZnO, r²SCAN makes H on an O site a shallow donor, as is observed. Five of hydrogen's harmonic wavenumbers in crystalline ZnO and In₂O₃ were 5.3% from measured ones in r²SCAN (root mean square, with the stretches' anharmonicity taken out), which just misses our bar of 5%. This defect's two were 8% low and 5% high. HSE06's gap of amorphous InGaZnO₄ is 21% under measured ones, and DD-PBE0's and HISS's are 8 to 9% over."}, {"for": ["In:Ga:Zn = 1:1:1, in cells of 168 atoms, cooled at 10 K/ps"], "about": "Plane-wave PAW DFT, in periodic amorphous cells of about 72 metal atoms that a learned potential quenched and r²SCAN relaxed. r²SCAN found the structures, and the hybrids are single points there. DD-PBE0 has 1/ε∞ of exact exchange, and HISS is a double range-separated hybrid. \"HSE06, relaxed\" is no single point, but has each structure converged again in HSE06. At each charge DFT relaxed starting structures about the site, and for a full shell that stayed there a learned potential proposed more. The lowest form at the site was taken, which needn't be the lowest in the cell. Where hops were searched, it then settled, step by step, into any lower minimum that it reaches with its electrons kept, either over less than 0.2 eV or, if that minimum is no hop away, by a way no higher than its lowest hop. Values are for the settled form unless they say otherwise. Only forms with the H on metal were searched, and a hydroxyl beside trapped electrons may lie lower. Further electrons count as the defect's if a metal within 4.2 Å of the H has a good share of them, so their trap may be a new bond beside it. Some starts at −1 moved metals or an O by 1 to 3 Å to make room for one, and how fast such a form arises is unknown. The learned potential followed up only the first round of those starts, and only where that gave a new or lower form. A formation energy has the Fermi level at the conduction edge, counts O from ½O₂ and H from ½H₂ at rest, and has Kumagai and Oba's correction for a charge's images. A level (q/q′) is the Fermi level at which those charges tie. Levels are counted from the same method's conduction edge in the perfect cell, with its atoms at rest, so a negative one is in the gap and a positive one in the band. A site that has no such form, as one that traps nothing, has no value. Two sites of a cell that give the same values, as where they lead to one form, count once. The methods share their sites, so they can agree on a difference that is only the sites' scatter, and the margin is only about one standard error of a difference. From each method's conduction edge, 29 levels lay on average 0.57 eV higher in r²SCAN than in the RPA with G₀W₀'s edge, and 0.40 higher in HSE06 (19 and 14% of G₀W₀'s gap). DD-PBE0's and HISS's differed from the RPA's by 2 and 5% of it (root mean squares), though their gaps are 17% wider. In a larger sample r²SCAN's offset from the RPA was about 60% greater in Ga₂O₃ than in In-rich films, and HSE06's 35% (from seven and eight levels), so both probably understate a fall in levels with Ga. Shallow forms may ionise in a larger cell, and are commonest in films with little Ga. We found no measured thermodynamic level or formation energy of this defect in an amorphous film, so those and their trends with composition are unchecked. In crystalline ZnO, r²SCAN makes H on an O site a shallow donor, as is observed. Five of hydrogen's harmonic wavenumbers in crystalline ZnO and In₂O₃ were 5.3% from measured ones in r²SCAN (root mean square, with the stretches' anharmonicity taken out), which just misses our bar of 5%. This defect's two were 8% low and 5% high. HSE06's gap of amorphous InGaZnO₄ is 21% under measured ones, and DD-PBE0's and HISS's are 8 to 9% over."}], "members": [{"member": "In:Ga:Mg = 1:1:1, in cells of 154 atoms, cooled at 30 K/ps", "note": "Over 12 of 12 sites, with a standard error of about 0.17. At 2 of those 12 sites it rests on a form that is shallow in r²SCAN, with a filled level over the conduction edge or within 0.3 eV of it, and half or more of such forms ionised in a larger cell of an In–Ga–Zn oxide.", "r²SCAN": 4.57, "HSE06": 4.18, "DD-PBE0": 3.75, "HISS": 4.19, "HSE06, relaxed": 4.13}, {"member": "In:Ga:Zn = 1:1:1, in cells of 168 atoms, cooled at 10 K/ps", "note": "Over 47 of 48 sites, with a standard error of about 0.07. At 25 of those 47 sites it rests on a form that is shallow in r²SCAN, with a filled level over the conduction edge or within 0.3 eV of it, and half or more of such forms ionised in a larger cell.", "r²SCAN": 4.81, "HSE06": 4.46, "DD-PBE0": 4.11, "HISS": 4.51, "HSE06, relaxed": 4.42}, {"member": "In:Ga:Sn = 1:1:1, in cells of 152 atoms, cooled at 30 K/ps", "note": "Over 6 of 6 sites, with a standard error of about 0.23. At 2 of the film's sites the form at charge −1 lies over 1 eV above another trap that its search found, and such sites raise the mean. At 3 of those 6 sites it rests on a form that is shallow in r²SCAN, with a filled level over the conduction edge or within 0.3 eV of it, and half or more of such forms ionised in a larger cell of an In–Ga–Zn oxide.", "r²SCAN": 5.05, "HSE06": 4.77, "DD-PBE0": 4.44, "HISS": 4.86, "HSE06, relaxed": 4.7}], "agreement": {"margin": 0.33, "all methods": {"on_each_member's_sign": {"agree": 3, "disagree": 0}, "on_each_pair's_order": {"agree": 1, "disagree": 0, "too_close_to_tell": 2}}, "HSE06 against r²SCAN": {"on_each_member's_sign": {"agree": 3, "disagree": 0}, "on_each_pair's_order": {"agree": 1, "disagree": 0, "too_close_to_tell": 2}, "mean_difference": -0.34, "mean_absolute_difference_as_percent_of_the_mean_size": 7.1, "mean_absolute_difference_in_changes_between_members_as_percent_of_their_mean_size": null}, "DD-PBE0 against r²SCAN": {"on_each_member's_sign": {"agree": 3, "disagree": 0}, "on_each_pair's_order": {"agree": 1, "disagree": 0, "too_close_to_tell": 2}, "mean_difference": -0.71, "mean_absolute_difference_as_percent_of_the_mean_size": 14.8, "mean_absolute_difference_in_changes_between_members_as_percent_of_their_mean_size": null}, "HISS against r²SCAN": {"on_each_member's_sign": {"agree": 3, "disagree": 0}, "on_each_pair's_order": {"agree": 1, "disagree": 0, "too_close_to_tell": 2}, "mean_difference": -0.29, "mean_absolute_difference_as_percent_of_the_mean_size": 6.0, "mean_absolute_difference_in_changes_between_members_as_percent_of_their_mean_size": null}, "HSE06, relaxed against r²SCAN": {"on_each_member's_sign": {"agree": 3, "disagree": 0}, "on_each_pair's_order": {"agree": 1, "disagree": 0, "too_close_to_tell": 2}, "mean_difference": -0.393, "mean_absolute_difference_as_percent_of_the_mean_size": 8.2, "mean_absolute_difference_in_changes_between_members_as_percent_of_their_mean_size": null}}}, {"quantity": "the mean over sites of the trapped electrons' Kohn–Sham level, where it's the highest filled one, at charge −1, from the conduction edge, in eV", "methods_and_checks": [{"for": ["In:Ga:Mg = 1:1:1, in cells of 154 atoms, cooled at 30 K/ps", "In:Ga:Sn = 1:1:1, in cells of 152 atoms, cooled at 30 K/ps"], "about": "Plane-wave PAW DFT, in periodic amorphous cells of 52 to 72 metal atoms that a learned potential quenched and r²SCAN relaxed. r²SCAN found the structures, and the hybrids are single points there. DD-PBE0 has 1/ε∞ of exact exchange, and HISS is a double range-separated hybrid. \"HSE06, relaxed\" is no single point, but has each structure converged again in HSE06. At each charge DFT relaxed starting structures about the site, and for a full shell that stayed there a learned potential proposed more. The lowest form at the site was taken, which needn't be the lowest in the cell. Where hops were searched, it then settled, step by step, into any lower minimum that it reaches with its electrons kept, either over less than 0.2 eV or, if that minimum is no hop away, by a way no higher than its lowest hop. Values are for the settled form unless they say otherwise. Only forms with the H on metal were searched, and a hydroxyl beside trapped electrons may lie lower, as one did by 1.1 eV in r²SCAN in a cell of amorphous SnO₂. Further electrons count as the defect's if a metal within 4.2 Å of the H has a good share of them, so their trap may be a new bond beside it. Some starts at −1 moved metals, an O or the H by 1 to 3 Å to make room for one, and how fast such a form arises is unknown. The learned potential followed up only the first round of those starts, and only where that gave a new or lower form. A formation energy has the Fermi level at the conduction edge, counts O from ½O₂ and H from ½H₂ at rest, and has Kumagai and Oba's correction for a charge's images. A level (q/q′) is the Fermi level at which those charges tie. Levels are counted from the same method's conduction edge in the perfect cell, with its atoms at rest, so a negative one is in the gap and a positive one in the band. A site that has no such form, as one that traps nothing, has no value. Two sites of a cell that give the same values, as where they lead to one form, count once. The methods share their sites, so they can agree on a difference that is only the sites' scatter, and the margin is only about one standard error of a difference. A random sample of defects was repeated, across some tens of amorphous oxides of In or Sn with various other cations. From each method's conduction edge, 136 levels lay on average 0.53 eV higher in r²SCAN than in the RPA with G₀W₀'s edge, and 0.38 higher in HSE06 (20 and 14% of G₀W₀'s gap). DD-PBE0's and HISS's differed from the RPA's by 2 and 4% of it (root mean squares), though their gaps are 19 and 23% wider. None of those was a one-electron level, or that of a hydroxyl's own search. Shallow forms may ionise in a larger cell. Nothing that this method gives for defects in this film has been checked against measurements. Against six measured amorphous oxides with Sn or Mg, HSE06's gaps were on average 31% too narrow, and HISS's and DD-PBE0's 12 and 15% off (root mean squares). What follows is of the same method in oxides of In, Ga and Zn alone. We found no measured thermodynamic level or formation energy of this defect in an amorphous film, so those and their trends with composition are unchecked. In crystalline ZnO, r²SCAN makes H on an O site a shallow donor, as is observed. Five of hydrogen's harmonic wavenumbers in crystalline ZnO and In₂O₃ were 5.3% from measured ones in r²SCAN (root mean square, with the stretches' anharmonicity taken out), which just misses our bar of 5%. This defect's two were 8% low and 5% high. HSE06's gap of amorphous InGaZnO₄ is 21% under measured ones, and DD-PBE0's and HISS's are 8 to 9% over."}, {"for": ["In:Ga:Zn = 1:1:1, in cells of 168 atoms, cooled at 10 K/ps"], "about": "Plane-wave PAW DFT, in periodic amorphous cells of about 72 metal atoms that a learned potential quenched and r²SCAN relaxed. r²SCAN found the structures, and the hybrids are single points there. DD-PBE0 has 1/ε∞ of exact exchange, and HISS is a double range-separated hybrid. \"HSE06, relaxed\" is no single point, but has each structure converged again in HSE06. At each charge DFT relaxed starting structures about the site, and for a full shell that stayed there a learned potential proposed more. The lowest form at the site was taken, which needn't be the lowest in the cell. Where hops were searched, it then settled, step by step, into any lower minimum that it reaches with its electrons kept, either over less than 0.2 eV or, if that minimum is no hop away, by a way no higher than its lowest hop. Values are for the settled form unless they say otherwise. Only forms with the H on metal were searched, and a hydroxyl beside trapped electrons may lie lower. Further electrons count as the defect's if a metal within 4.2 Å of the H has a good share of them, so their trap may be a new bond beside it. Some starts at −1 moved metals or an O by 1 to 3 Å to make room for one, and how fast such a form arises is unknown. The learned potential followed up only the first round of those starts, and only where that gave a new or lower form. A formation energy has the Fermi level at the conduction edge, counts O from ½O₂ and H from ½H₂ at rest, and has Kumagai and Oba's correction for a charge's images. A level (q/q′) is the Fermi level at which those charges tie. Levels are counted from the same method's conduction edge in the perfect cell, with its atoms at rest, so a negative one is in the gap and a positive one in the band. A site that has no such form, as one that traps nothing, has no value. Two sites of a cell that give the same values, as where they lead to one form, count once. The methods share their sites, so they can agree on a difference that is only the sites' scatter, and the margin is only about one standard error of a difference. From each method's conduction edge, 29 levels lay on average 0.57 eV higher in r²SCAN than in the RPA with G₀W₀'s edge, and 0.40 higher in HSE06 (19 and 14% of G₀W₀'s gap). DD-PBE0's and HISS's differed from the RPA's by 2 and 5% of it (root mean squares), though their gaps are 17% wider. In a larger sample r²SCAN's offset from the RPA was about 60% greater in Ga₂O₃ than in In-rich films, and HSE06's 35% (from seven and eight levels), so both probably understate a fall in levels with Ga. Shallow forms may ionise in a larger cell, and are commonest in films with little Ga. We found no measured thermodynamic level or formation energy of this defect in an amorphous film, so those and their trends with composition are unchecked. In crystalline ZnO, r²SCAN makes H on an O site a shallow donor, as is observed. Five of hydrogen's harmonic wavenumbers in crystalline ZnO and In₂O₃ were 5.3% from measured ones in r²SCAN (root mean square, with the stretches' anharmonicity taken out), which just misses our bar of 5%. This defect's two were 8% low and 5% high. HSE06's gap of amorphous InGaZnO₄ is 21% under measured ones, and DD-PBE0's and HISS's are 8 to 9% over."}], "members": [{"member": "In:Ga:Mg = 1:1:1, in cells of 154 atoms, cooled at 30 K/ps", "note": "Over 12 of 12 sites, with a standard error of about 0.08. It leaves out any site whose level is buried in the valence band in one of these methods, and so may be too shallow. At 2 of those 12 sites it rests on a form that is shallow in r²SCAN, with a filled level over the conduction edge or within 0.3 eV of it, and half or more of such forms ionised in a larger cell of an In–Ga–Zn oxide.", "r²SCAN": -0.58, "HSE06": -1.16, "DD-PBE0": -2.18, "HISS": -1.67, "HSE06, relaxed": -1.23}, {"member": "In:Ga:Zn = 1:1:1, in cells of 168 atoms, cooled at 10 K/ps", "note": "Over 46 of 48 sites, with a standard error of about 0.06. It leaves out any site whose level is buried in the valence band in one of these methods, and so may be too shallow. At 25 of those 46 sites it rests on a form that is shallow in r²SCAN, with a filled level over the conduction edge or within 0.3 eV of it, and half or more of such forms ionised in a larger cell.", "r²SCAN": -0.3, "HSE06": -0.9, "DD-PBE0": -1.74, "HISS": -1.41, "HSE06, relaxed": -0.98}, {"member": "In:Ga:Sn = 1:1:1, in cells of 152 atoms, cooled at 30 K/ps", "note": "Over 6 of 6 sites, with a standard error of about 0.25. It leaves out any site whose level is buried in the valence band in one of these methods, and so may be too shallow. At 3 of those 6 sites it rests on a form that is shallow in r²SCAN, with a filled level over the conduction edge or within 0.3 eV of it, and half or more of such forms ionised in a larger cell of an In–Ga–Zn oxide.", "r²SCAN": -0.23, "HSE06": -0.77, "DD-PBE0": -1.55, "HISS": -1.29, "HSE06, relaxed": -0.97}], "agreement": {"margin": 0.35, "all methods": {"on_each_member's_sign": {"agree": 1, "disagree": 0, "too_close_to_tell": 2}, "on_each_pair's_order": {"agree": 0, "disagree": 0, "too_close_to_tell": 3}}, "HSE06 against r²SCAN": {"on_each_member's_sign": {"agree": 1, "disagree": 0, "too_close_to_tell": 2}, "on_each_pair's_order": {"agree": 0, "disagree": 0, "too_close_to_tell": 3}, "mean_difference": -0.573, "mean_absolute_difference_as_percent_of_the_mean_size": 155.0, "mean_absolute_difference_in_changes_between_members_as_percent_of_their_mean_size": null}, "DD-PBE0 against r²SCAN": {"on_each_member's_sign": {"agree": 1, "disagree": 0, "too_close_to_tell": 2}, "on_each_pair's_order": {"agree": 0, "disagree": 0, "too_close_to_tell": 3}, "mean_difference": -1.45, "mean_absolute_difference_as_percent_of_the_mean_size": 392.8, "mean_absolute_difference_in_changes_between_members_as_percent_of_their_mean_size": null}, "HISS against r²SCAN": {"on_each_member's_sign": {"agree": 1, "disagree": 0, "too_close_to_tell": 2}, "on_each_pair's_order": {"agree": 0, "disagree": 0, "too_close_to_tell": 3}, "mean_difference": -1.09, "mean_absolute_difference_as_percent_of_the_mean_size": 293.7, "mean_absolute_difference_in_changes_between_members_as_percent_of_their_mean_size": null}, "HSE06, relaxed against r²SCAN": {"on_each_member's_sign": {"agree": 1, "disagree": 0, "too_close_to_tell": 2}, "on_each_pair's_order": {"agree": 0, "disagree": 0, "too_close_to_tell": 3}, "mean_difference": -0.69, "mean_absolute_difference_as_percent_of_the_mean_size": 186.5, "mean_absolute_difference_in_changes_between_members_as_percent_of_their_mean_size": null}}}, {"quantity": "the mean over sites of the energy of filling the same site's vacancy from H₂, from charge 0 to +1, for each H and with electrons at the conduction edge, in eV", "methods_and_checks": [{"for": ["In:Ga:Mg = 1:1:1, in cells of 154 atoms, cooled at 30 K/ps", "In:Ga:Sn = 1:1:1, in cells of 152 atoms, cooled at 30 K/ps"], "about": "Plane-wave PAW DFT, in periodic amorphous cells of 52 to 72 metal atoms that a learned potential quenched and r²SCAN relaxed. r²SCAN found the structures, and the hybrids are single points there. DD-PBE0 has 1/ε∞ of exact exchange, and HISS is a double range-separated hybrid. \"HSE06, relaxed\" is no single point, but has each structure converged again in HSE06. At each charge DFT relaxed starting structures about the site, and for a full shell that stayed there a learned potential proposed more. The lowest form at the site was taken, which needn't be the lowest in the cell. Where hops were searched, it then settled, step by step, into any lower minimum that it reaches with its electrons kept, either over less than 0.2 eV or, if that minimum is no hop away, by a way no higher than its lowest hop. Values are for the settled form unless they say otherwise. Only forms with the H on metal were searched, and a hydroxyl beside trapped electrons may lie lower, as one did by 1.1 eV in r²SCAN in a cell of amorphous SnO₂. Further electrons count as the defect's if a metal within 4.2 Å of the H has a good share of them, so their trap may be a new bond beside it. Some starts at −1 moved metals, an O or the H by 1 to 3 Å to make room for one, and how fast such a form arises is unknown. The learned potential followed up only the first round of those starts, and only where that gave a new or lower form. A formation energy has the Fermi level at the conduction edge, counts O from ½O₂ and H from ½H₂ at rest, and has Kumagai and Oba's correction for a charge's images. A level (q/q′) is the Fermi level at which those charges tie. Levels are counted from the same method's conduction edge in the perfect cell, with its atoms at rest, so a negative one is in the gap and a positive one in the band. A site that has no such form, as one that traps nothing, has no value. Two sites of a cell that give the same values, as where they lead to one form, count once. The methods share their sites, so they can agree on a difference that is only the sites' scatter, and the margin is only about one standard error of a difference. A random sample of defects was repeated, across some tens of amorphous oxides of In or Sn with various other cations. From each method's conduction edge, 136 levels lay on average 0.53 eV higher in r²SCAN than in the RPA with G₀W₀'s edge, and 0.38 higher in HSE06 (20 and 14% of G₀W₀'s gap). DD-PBE0's and HISS's differed from the RPA's by 2 and 4% of it (root mean squares), though their gaps are 19 and 23% wider. None of those was a one-electron level, or that of a hydroxyl's own search. Shallow forms may ionise in a larger cell. Nothing that this method gives for defects in this film has been checked against measurements. Against six measured amorphous oxides with Sn or Mg, HSE06's gaps were on average 31% too narrow, and HISS's and DD-PBE0's 12 and 15% off (root mean squares). What follows is of the same method in oxides of In, Ga and Zn alone. We found no measured thermodynamic level or formation energy of this defect in an amorphous film, so those and their trends with composition are unchecked. In crystalline ZnO, r²SCAN makes H on an O site a shallow donor, as is observed. Five of hydrogen's harmonic wavenumbers in crystalline ZnO and In₂O₃ were 5.3% from measured ones in r²SCAN (root mean square, with the stretches' anharmonicity taken out), which just misses our bar of 5%. This defect's two were 8% low and 5% high. HSE06's gap of amorphous InGaZnO₄ is 21% under measured ones, and DD-PBE0's and HISS's are 8 to 9% over."}, {"for": ["In:Ga:Zn = 1:1:1, in cells of 168 atoms, cooled at 10 K/ps"], "about": "Plane-wave PAW DFT, in periodic amorphous cells of about 72 metal atoms that a learned potential quenched and r²SCAN relaxed. r²SCAN found the structures, and the hybrids are single points there. DD-PBE0 has 1/ε∞ of exact exchange, and HISS is a double range-separated hybrid. \"HSE06, relaxed\" is no single point, but has each structure converged again in HSE06. At each charge DFT relaxed starting structures about the site, and for a full shell that stayed there a learned potential proposed more. The lowest form at the site was taken, which needn't be the lowest in the cell. Where hops were searched, it then settled, step by step, into any lower minimum that it reaches with its electrons kept, either over less than 0.2 eV or, if that minimum is no hop away, by a way no higher than its lowest hop. Values are for the settled form unless they say otherwise. Only forms with the H on metal were searched, and a hydroxyl beside trapped electrons may lie lower. Further electrons count as the defect's if a metal within 4.2 Å of the H has a good share of them, so their trap may be a new bond beside it. Some starts at −1 moved metals or an O by 1 to 3 Å to make room for one, and how fast such a form arises is unknown. The learned potential followed up only the first round of those starts, and only where that gave a new or lower form. A formation energy has the Fermi level at the conduction edge, counts O from ½O₂ and H from ½H₂ at rest, and has Kumagai and Oba's correction for a charge's images. A level (q/q′) is the Fermi level at which those charges tie. Levels are counted from the same method's conduction edge in the perfect cell, with its atoms at rest, so a negative one is in the gap and a positive one in the band. A site that has no such form, as one that traps nothing, has no value. Two sites of a cell that give the same values, as where they lead to one form, count once. The methods share their sites, so they can agree on a difference that is only the sites' scatter, and the margin is only about one standard error of a difference. From each method's conduction edge, 29 levels lay on average 0.57 eV higher in r²SCAN than in the RPA with G₀W₀'s edge, and 0.40 higher in HSE06 (19 and 14% of G₀W₀'s gap). DD-PBE0's and HISS's differed from the RPA's by 2 and 5% of it (root mean squares), though their gaps are 17% wider. In a larger sample r²SCAN's offset from the RPA was about 60% greater in Ga₂O₃ than in In-rich films, and HSE06's 35% (from seven and eight levels), so both probably understate a fall in levels with Ga. Shallow forms may ionise in a larger cell, and are commonest in films with little Ga. We found no measured thermodynamic level or formation energy of this defect in an amorphous film, so those and their trends with composition are unchecked. In crystalline ZnO, r²SCAN makes H on an O site a shallow donor, as is observed. Five of hydrogen's harmonic wavenumbers in crystalline ZnO and In₂O₃ were 5.3% from measured ones in r²SCAN (root mean square, with the stretches' anharmonicity taken out), which just misses our bar of 5%. This defect's two were 8% low and 5% high. HSE06's gap of amorphous InGaZnO₄ is 21% under measured ones, and DD-PBE0's and HISS's are 8 to 9% over."}], "members": [{"member": "In:Ga:Mg = 1:1:1, in cells of 154 atoms, cooled at 30 K/ps", "note": "Over 11 of 12 sites, with a standard error of about 0.14.", "r²SCAN": -0.05, "HSE06": 0.18, "DD-PBE0": 0.62, "HISS": 0.37, "HSE06, relaxed": 0.22}, {"member": "In:Ga:Zn = 1:1:1, in cells of 168 atoms, cooled at 10 K/ps", "note": "Over 43 of 48 sites, with a standard error of about 0.06.", "r²SCAN": -0.74, "HSE06": -0.52, "DD-PBE0": -0.16, "HISS": -0.39, "HSE06, relaxed": -0.49}, {"member": "In:Ga:Sn = 1:1:1, in cells of 152 atoms, cooled at 30 K/ps", "note": "Over 4 of 6 sites, with a standard error of about 0.26.", "r²SCAN": -0.5, "HSE06": -0.27, "DD-PBE0": 0.07, "HISS": -0.11, "HSE06, relaxed": -0.21}], "agreement": {"margin": 0.37, "all methods": {"on_each_member's_sign": {"agree": 0, "disagree": 0, "too_close_to_tell": 3}, "on_each_pair's_order": {"agree": 2, "disagree": 0, "too_close_to_tell": 1}}, "HSE06 against r²SCAN": {"on_each_member's_sign": {"agree": 1, "disagree": 0, "too_close_to_tell": 2}, "on_each_pair's_order": {"agree": 2, "disagree": 0, "too_close_to_tell": 1}, "mean_difference": 0.227, "mean_absolute_difference_as_percent_of_the_mean_size": 52.7, "mean_absolute_difference_in_changes_between_members_as_percent_of_their_mean_size": 1.4}, "DD-PBE0 against r²SCAN": {"on_each_member's_sign": {"agree": 0, "disagree": 0, "too_close_to_tell": 3}, "on_each_pair's_order": {"agree": 2, "disagree": 0, "too_close_to_tell": 1}, "mean_difference": 0.607, "mean_absolute_difference_as_percent_of_the_mean_size": 141.1, "mean_absolute_difference_in_changes_between_members_as_percent_of_their_mean_size": 14.5}, "HISS against r²SCAN": {"on_each_member's_sign": {"agree": 1, "disagree": 0, "too_close_to_tell": 2}, "on_each_pair's_order": {"agree": 2, "disagree": 0, "too_close_to_tell": 1}, "mean_difference": 0.387, "mean_absolute_difference_as_percent_of_the_mean_size": 89.9, "mean_absolute_difference_in_changes_between_members_as_percent_of_their_mean_size": 10.1}, "HSE06, relaxed against r²SCAN": {"on_each_member's_sign": {"agree": 1, "disagree": 0, "too_close_to_tell": 2}, "on_each_pair's_order": {"agree": 2, "disagree": 0, "too_close_to_tell": 1}, "mean_difference": 0.27, "mean_absolute_difference_as_percent_of_the_mean_size": 62.8, "mean_absolute_difference_in_changes_between_members_as_percent_of_their_mean_size": 5.8}}}, {"quantity": "the mean over sites of the energy of filling the same site's vacancy from H₂, from charge +2 to +1, for each H and with electrons at the conduction edge, in eV", "methods_and_checks": [{"for": ["In:Ga:Mg = 1:1:1, in cells of 154 atoms, cooled at 30 K/ps", "In:Ga:Sn = 1:1:1, in cells of 152 atoms, cooled at 30 K/ps"], "about": "Plane-wave PAW DFT, in periodic amorphous cells of 52 to 72 metal atoms that a learned potential quenched and r²SCAN relaxed. r²SCAN found the structures, and the hybrids are single points there. DD-PBE0 has 1/ε∞ of exact exchange, and HISS is a double range-separated hybrid. \"HSE06, relaxed\" is no single point, but has each structure converged again in HSE06. At each charge DFT relaxed starting structures about the site, and for a full shell that stayed there a learned potential proposed more. The lowest form at the site was taken, which needn't be the lowest in the cell. Where hops were searched, it then settled, step by step, into any lower minimum that it reaches with its electrons kept, either over less than 0.2 eV or, if that minimum is no hop away, by a way no higher than its lowest hop. Values are for the settled form unless they say otherwise. Only forms with the H on metal were searched, and a hydroxyl beside trapped electrons may lie lower, as one did by 1.1 eV in r²SCAN in a cell of amorphous SnO₂. Further electrons count as the defect's if a metal within 4.2 Å of the H has a good share of them, so their trap may be a new bond beside it. Some starts at −1 moved metals, an O or the H by 1 to 3 Å to make room for one, and how fast such a form arises is unknown. The learned potential followed up only the first round of those starts, and only where that gave a new or lower form. A formation energy has the Fermi level at the conduction edge, counts O from ½O₂ and H from ½H₂ at rest, and has Kumagai and Oba's correction for a charge's images. A level (q/q′) is the Fermi level at which those charges tie. Levels are counted from the same method's conduction edge in the perfect cell, with its atoms at rest, so a negative one is in the gap and a positive one in the band. A site that has no such form, as one that traps nothing, has no value. Two sites of a cell that give the same values, as where they lead to one form, count once. The methods share their sites, so they can agree on a difference that is only the sites' scatter, and the margin is only about one standard error of a difference. A random sample of defects was repeated, across some tens of amorphous oxides of In or Sn with various other cations. From each method's conduction edge, 136 levels lay on average 0.53 eV higher in r²SCAN than in the RPA with G₀W₀'s edge, and 0.38 higher in HSE06 (20 and 14% of G₀W₀'s gap). DD-PBE0's and HISS's differed from the RPA's by 2 and 4% of it (root mean squares), though their gaps are 19 and 23% wider. None of those was a one-electron level, or that of a hydroxyl's own search. Shallow forms may ionise in a larger cell. Nothing that this method gives for defects in this film has been checked against measurements. Against six measured amorphous oxides with Sn or Mg, HSE06's gaps were on average 31% too narrow, and HISS's and DD-PBE0's 12 and 15% off (root mean squares). What follows is of the same method in oxides of In, Ga and Zn alone. We found no measured thermodynamic level or formation energy of this defect in an amorphous film, so those and their trends with composition are unchecked. In crystalline ZnO, r²SCAN makes H on an O site a shallow donor, as is observed. Five of hydrogen's harmonic wavenumbers in crystalline ZnO and In₂O₃ were 5.3% from measured ones in r²SCAN (root mean square, with the stretches' anharmonicity taken out), which just misses our bar of 5%. This defect's two were 8% low and 5% high. HSE06's gap of amorphous InGaZnO₄ is 21% under measured ones, and DD-PBE0's and HISS's are 8 to 9% over."}, {"for": ["In:Ga:Zn = 1:1:1, in cells of 168 atoms, cooled at 10 K/ps"], "about": "Plane-wave PAW DFT, in periodic amorphous cells of about 72 metal atoms that a learned potential quenched and r²SCAN relaxed. r²SCAN found the structures, and the hybrids are single points there. DD-PBE0 has 1/ε∞ of exact exchange, and HISS is a double range-separated hybrid. \"HSE06, relaxed\" is no single point, but has each structure converged again in HSE06. At each charge DFT relaxed starting structures about the site, and for a full shell that stayed there a learned potential proposed more. The lowest form at the site was taken, which needn't be the lowest in the cell. Where hops were searched, it then settled, step by step, into any lower minimum that it reaches with its electrons kept, either over less than 0.2 eV or, if that minimum is no hop away, by a way no higher than its lowest hop. Values are for the settled form unless they say otherwise. Only forms with the H on metal were searched, and a hydroxyl beside trapped electrons may lie lower. Further electrons count as the defect's if a metal within 4.2 Å of the H has a good share of them, so their trap may be a new bond beside it. Some starts at −1 moved metals or an O by 1 to 3 Å to make room for one, and how fast such a form arises is unknown. The learned potential followed up only the first round of those starts, and only where that gave a new or lower form. A formation energy has the Fermi level at the conduction edge, counts O from ½O₂ and H from ½H₂ at rest, and has Kumagai and Oba's correction for a charge's images. A level (q/q′) is the Fermi level at which those charges tie. Levels are counted from the same method's conduction edge in the perfect cell, with its atoms at rest, so a negative one is in the gap and a positive one in the band. A site that has no such form, as one that traps nothing, has no value. Two sites of a cell that give the same values, as where they lead to one form, count once. The methods share their sites, so they can agree on a difference that is only the sites' scatter, and the margin is only about one standard error of a difference. From each method's conduction edge, 29 levels lay on average 0.57 eV higher in r²SCAN than in the RPA with G₀W₀'s edge, and 0.40 higher in HSE06 (19 and 14% of G₀W₀'s gap). DD-PBE0's and HISS's differed from the RPA's by 2 and 5% of it (root mean squares), though their gaps are 17% wider. In a larger sample r²SCAN's offset from the RPA was about 60% greater in Ga₂O₃ than in In-rich films, and HSE06's 35% (from seven and eight levels), so both probably understate a fall in levels with Ga. Shallow forms may ionise in a larger cell, and are commonest in films with little Ga. We found no measured thermodynamic level or formation energy of this defect in an amorphous film, so those and their trends with composition are unchecked. In crystalline ZnO, r²SCAN makes H on an O site a shallow donor, as is observed. Five of hydrogen's harmonic wavenumbers in crystalline ZnO and In₂O₃ were 5.3% from measured ones in r²SCAN (root mean square, with the stretches' anharmonicity taken out), which just misses our bar of 5%. This defect's two were 8% low and 5% high. HSE06's gap of amorphous InGaZnO₄ is 21% under measured ones, and DD-PBE0's and HISS's are 8 to 9% over."}], "members": [{"member": "In:Ga:Mg = 1:1:1, in cells of 154 atoms, cooled at 30 K/ps", "note": "Over 11 of 12 sites, with a standard error of about 0.14.", "r²SCAN": -0.8, "HSE06": -0.96, "DD-PBE0": -1.48, "HISS": -1.4, "HSE06, relaxed": -1.0}, {"member": "In:Ga:Zn = 1:1:1, in cells of 168 atoms, cooled at 10 K/ps", "note": "Over 40 of 48 sites, with a standard error of about 0.07.", "r²SCAN": -0.31, "HSE06": -0.48, "DD-PBE0": -0.91, "HISS": -0.95, "HSE06, relaxed": -0.51}, {"member": "In:Ga:Sn = 1:1:1, in cells of 152 atoms, cooled at 30 K/ps", "note": "Over 4 of 6 sites, with a standard error of about 0.17.", "r²SCAN": 0.05, "HSE06": -0.13, "DD-PBE0": -0.53, "HISS": -0.65, "HSE06, relaxed": -0.17}], "agreement": {"margin": 0.23, "all methods": {"on_each_member's_sign": {"agree": 2, "disagree": 0, "too_close_to_tell": 1}, "on_each_pair's_order": {"agree": 3, "disagree": 0}}, "HSE06 against r²SCAN": {"on_each_member's_sign": {"agree": 2, "disagree": 0, "too_close_to_tell": 1}, "on_each_pair's_order": {"agree": 3, "disagree": 0}, "mean_difference": -0.17, "mean_absolute_difference_as_percent_of_the_mean_size": 44.0, "mean_absolute_difference_in_changes_between_members_as_percent_of_their_mean_size": 2.4}, "DD-PBE0 against r²SCAN": {"on_each_member's_sign": {"agree": 2, "disagree": 0, "too_close_to_tell": 1}, "on_each_pair's_order": {"agree": 3, "disagree": 0}, "mean_difference": -0.62, "mean_absolute_difference_as_percent_of_the_mean_size": 160.3, "mean_absolute_difference_in_changes_between_members_as_percent_of_their_mean_size": 11.8}, "HISS against r²SCAN": {"on_each_member's_sign": {"agree": 2, "disagree": 0, "too_close_to_tell": 1}, "on_each_pair's_order": {"agree": 3, "disagree": 0}, "mean_difference": -0.647, "mean_absolute_difference_as_percent_of_the_mean_size": 167.2, "mean_absolute_difference_in_changes_between_members_as_percent_of_their_mean_size": 11.8}, "HSE06, relaxed against r²SCAN": {"on_each_member's_sign": {"agree": 2, "disagree": 0, "too_close_to_tell": 1}, "on_each_pair's_order": {"agree": 3, "disagree": 0}, "mean_difference": -0.207, "mean_absolute_difference_as_percent_of_the_mean_size": 53.4, "mean_absolute_difference_in_changes_between_members_as_percent_of_their_mean_size": 2.4}}}, {"quantity": "the mean over sites of the barrier of the lowest hop found at charge +1 (from H on metal to a hydroxyl), in eV", "methods_and_checks": [{"for": ["In:Ga:Mg = 1:1:1, in cells of 154 atoms, cooled at 30 K/ps", "In:Ga:Sn = 1:1:1, in cells of 152 atoms, cooled at 30 K/ps"], "about": "Plane-wave PAW DFT, in periodic amorphous cells of 52 to 72 metal atoms that a learned potential quenched and r²SCAN relaxed. r²SCAN found the structures, and the hybrids are single points there. DD-PBE0 has 1/ε∞ of exact exchange, and HISS is a double range-separated hybrid. \"HSE06, relaxed\" is no single point, but has each structure converged again in HSE06. At each charge DFT relaxed starting structures about the site, and for a full shell that stayed there a learned potential proposed more. The lowest form at the site was taken, which needn't be the lowest in the cell. Where hops were searched, it then settled, step by step, into any lower minimum that it reaches with its electrons kept, either over less than 0.2 eV or, if that minimum is no hop away, by a way no higher than its lowest hop. Values are for the settled form unless they say otherwise. Only forms with the H on metal were searched, and a hydroxyl beside trapped electrons may lie lower, as one did by 1.1 eV in r²SCAN in a cell of amorphous SnO₂. Further electrons count as the defect's if a metal within 4.2 Å of the H has a good share of them, so their trap may be a new bond beside it. Some starts at −1 moved metals, an O or the H by 1 to 3 Å to make room for one, and how fast such a form arises is unknown. The learned potential followed up only the first round of those starts, and only where that gave a new or lower form. A hop moves an O or H by over 1.5 Å to another site, or changes what an H is bonded to. It keeps any trapped electrons at every minimum and saddle on its way, and in r²SCAN has a barrier back of at least 0.15 eV. Its barrier is r²SCAN's highest saddle over the start, with no zero-point energy or correction for images. Where it has several, those within 0.1 eV of that one were tested too, and some lower ones, as where its prefactor is large. Its rate adds the waiting time over any of them that lengthens the wait by a quarter or more in some method. An untested one may still be the slowest. A rate is along that one way, and counts no time in any minimum but the start. A hop's end may fall further. A single hop may be undone, so these aren't the activation energies of diffusion. A hop is a site's lowest of its sort in r²SCAN, even where the defect would sooner ionise. A site has no value where none of that sort was converged, and may have none where its search suggests a lower one, so those that have one needn't be typical. Nor has it one in a method in which the hop is shallow, with a filled level at its start or a counted saddle over the conduction edge or within 0.3 eV of it. Two sites of a cell that give the same values, as where they lead to one form, count once. The methods share their sites, so they can agree on a difference that is only the sites' scatter, and the margin is only about one standard error of a difference. A random sample of defects was repeated, across some tens of amorphous oxides of In or Sn with various other cations. Against the RPA at the same structures, 227 barriers differed by 14% of their mean in r²SCAN, 8% in HSE06, 7% in DD-PBE0 and 18% in HISS (root mean squares). On average r²SCAN's were 7% lower, and HISS's 7% higher. The following tests are of the same methods in amorphous In–Ga–Zn oxides, and not in this film. Converged again in cells eight times as large, in r²SCAN at the lower cutoff, 61 barriers moved by 0.10 eV (root mean square; 12% of their mean), and most where the defect rearranges the film widely. Nine more had saddles whose filled level lay over r²SCAN's conduction edge or within 0.3 eV of it, and at least four of those ionised. Even with their electrons kept at the defect, the nine fell by 25% on average (17% in HSE06 at those structures), and two by over 75%. Nothing that this method gives for defects in this film has been checked against measurements. Against six measured amorphous oxides with Sn or Mg, HSE06's gaps were on average 31% too narrow, and HISS's and DD-PBE0's 12 and 15% off (root mean squares). What follows is of the same method in oxides of In, Ga and Zn alone. We found no measured barrier or rate that is known to be this defect's, so these values are unchecked. Models of films' anneals and transistors' drift that were built on like calculations have missed their tests against measurements."}, {"for": ["In:Ga:Zn = 1:1:1, in cells of 168 atoms, cooled at 10 K/ps"], "about": "Plane-wave PAW DFT, in periodic amorphous cells of about 72 metal atoms that a learned potential quenched and r²SCAN relaxed. r²SCAN found the structures, and the hybrids are single points there. DD-PBE0 has 1/ε∞ of exact exchange, and HISS is a double range-separated hybrid. \"HSE06, relaxed\" is no single point, but has each structure converged again in HSE06. At each charge DFT relaxed starting structures about the site, and for a full shell that stayed there a learned potential proposed more. The lowest form at the site was taken, which needn't be the lowest in the cell. Where hops were searched, it then settled, step by step, into any lower minimum that it reaches with its electrons kept, either over less than 0.2 eV or, if that minimum is no hop away, by a way no higher than its lowest hop. Values are for the settled form unless they say otherwise. Only forms with the H on metal were searched, and a hydroxyl beside trapped electrons may lie lower. Further electrons count as the defect's if a metal within 4.2 Å of the H has a good share of them, so their trap may be a new bond beside it. Some starts at −1 moved metals or an O by 1 to 3 Å to make room for one, and how fast such a form arises is unknown. The learned potential followed up only the first round of those starts, and only where that gave a new or lower form. A hop moves an O or H by over 1.5 Å to another site, or changes what an H is bonded to. It keeps any trapped electrons at every minimum and saddle on its way, and in r²SCAN has a barrier back of at least 0.15 eV. Its barrier is r²SCAN's highest saddle over the start, with no zero-point energy or correction for images. Where it has several, those within 0.1 eV of that one were tested too, and some lower ones, as where its prefactor is large. Its rate adds the waiting time over any of them that lengthens the wait by a quarter or more in some method. An untested one may still be the slowest. A rate is along that one way, and counts no time in any minimum but the start. A hop's end may fall further. A single hop may be undone, so these aren't the activation energies of diffusion. A hop is a site's lowest of its sort in r²SCAN, even where the defect would sooner ionise. A site has no value where none of that sort was converged, and may have none where its search suggests a lower one, so those that have one needn't be typical. Nor has it one in a method in which the hop is shallow, with a filled level at its start or a counted saddle over the conduction edge or within 0.3 eV of it. Two sites of a cell that give the same values, as where they lead to one form, count once. The methods share their sites, so they can agree on a difference that is only the sites' scatter, and the margin is only about one standard error of a difference. Against the RPA at the same structures, 36 barriers of defects with H were on average 12% lower in r²SCAN, and 7 to 8% in HSE06 and DD-PBE0, while HISS's scattered by 12%. For 24 of bare vacancies, the root mean square difference was 5% in HSE06 and DD-PBE0, 10% in r²SCAN and 14% in HISS. Converged again in cells eight times as large, in r²SCAN at the lower cutoff, 61 barriers moved by 0.10 eV (root mean square; 12% of their mean), and most where the defect rearranges the film widely. Nine more had saddles whose filled level lay over r²SCAN's conduction edge or within 0.3 eV of it, and at least four of those ionised. Even with their electrons kept at the defect, the nine fell by 25% on average (17% in HSE06 at those structures), and two by over 75%. We found no measured barrier or rate that is known to be this defect's, so these values are unchecked. Models of films' anneals and transistors' drift that were built on like calculations have missed their tests against measurements."}], "members": [{"member": "In:Ga:Mg = 1:1:1, in cells of 154 atoms, cooled at 30 K/ps", "note": "Over 12 of 12 sites, with a standard error of about 0.09.", "r²SCAN": 1.07, "HSE06": 1.12, "DD-PBE0": 1.17, "HISS": 1.31, "HSE06, relaxed": 1.12}, {"member": "In:Ga:Zn = 1:1:1, in cells of 168 atoms, cooled at 10 K/ps", "note": "Over 42 of 48 sites, with a standard error of about 0.04. In r²SCAN the defect would probably ionise first at 6 of them.", "r²SCAN": 1.26, "HSE06": 1.32, "DD-PBE0": 1.36, "HISS": 1.54, "HSE06, relaxed": 1.32}, {"member": "In:Ga:Sn = 1:1:1, in cells of 152 atoms, cooled at 30 K/ps", "note": "Over 5 of 6 sites, with a standard error of about 0.24. In r²SCAN the defect would probably ionise first at 1 of them.", "r²SCAN": 1.21, "HSE06": 1.25, "DD-PBE0": 1.28, "HISS": 1.48, "HSE06, relaxed": 1.25}], "agreement": {"margin": 0.33, "all methods": {"on_each_member's_sign": {"agree": 3, "disagree": 0}, "on_each_pair's_order": {"agree": 0, "disagree": 0, "too_close_to_tell": 3}}, "HSE06 against r²SCAN": {"on_each_member's_sign": {"agree": 3, "disagree": 0}, "on_each_pair's_order": {"agree": 0, "disagree": 0, "too_close_to_tell": 3}, "mean_difference": 0.05, "mean_absolute_difference_as_percent_of_the_mean_size": 4.2, "mean_absolute_difference_in_changes_between_members_as_percent_of_their_mean_size": null}, "DD-PBE0 against r²SCAN": {"on_each_member's_sign": {"agree": 3, "disagree": 0}, "on_each_pair's_order": {"agree": 0, "disagree": 0, "too_close_to_tell": 3}, "mean_difference": 0.09, "mean_absolute_difference_as_percent_of_the_mean_size": 7.6, "mean_absolute_difference_in_changes_between_members_as_percent_of_their_mean_size": null}, "HISS against r²SCAN": {"on_each_member's_sign": {"agree": 3, "disagree": 0}, "on_each_pair's_order": {"agree": 0, "disagree": 0, "too_close_to_tell": 3}, "mean_difference": 0.263, "mean_absolute_difference_as_percent_of_the_mean_size": 22.3, "mean_absolute_difference_in_changes_between_members_as_percent_of_their_mean_size": null}, "HSE06, relaxed against r²SCAN": {"on_each_member's_sign": {"agree": 3, "disagree": 0}, "on_each_pair's_order": {"agree": 0, "disagree": 0, "too_close_to_tell": 3}, "mean_difference": 0.05, "mean_absolute_difference_as_percent_of_the_mean_size": 4.2, "mean_absolute_difference_in_changes_between_members_as_percent_of_their_mean_size": null}}}, {"quantity": "the mean over sites of log10 of the rate per second of the lowest hop found at charge +1 (from H on metal to a hydroxyl), at 400 °C", "methods_and_checks": [{"for": ["In:Ga:Mg = 1:1:1, in cells of 154 atoms, cooled at 30 K/ps", "In:Ga:Sn = 1:1:1, in cells of 152 atoms, cooled at 30 K/ps"], "about": "Plane-wave PAW DFT, in periodic amorphous cells of 52 to 72 metal atoms that a learned potential quenched and r²SCAN relaxed. r²SCAN found the structures, and the hybrids are single points there. DD-PBE0 has 1/ε∞ of exact exchange, and HISS is a double range-separated hybrid. \"HSE06, relaxed\" is no single point, but has each structure converged again in HSE06. At each charge DFT relaxed starting structures about the site, and for a full shell that stayed there a learned potential proposed more. The lowest form at the site was taken, which needn't be the lowest in the cell. Where hops were searched, it then settled, step by step, into any lower minimum that it reaches with its electrons kept, either over less than 0.2 eV or, if that minimum is no hop away, by a way no higher than its lowest hop. Values are for the settled form unless they say otherwise. Only forms with the H on metal were searched, and a hydroxyl beside trapped electrons may lie lower, as one did by 1.1 eV in r²SCAN in a cell of amorphous SnO₂. Further electrons count as the defect's if a metal within 4.2 Å of the H has a good share of them, so their trap may be a new bond beside it. Some starts at −1 moved metals, an O or the H by 1 to 3 Å to make room for one, and how fast such a form arises is unknown. The learned potential followed up only the first round of those starts, and only where that gave a new or lower form. A hop moves an O or H by over 1.5 Å to another site, or changes what an H is bonded to. It keeps any trapped electrons at every minimum and saddle on its way, and in r²SCAN has a barrier back of at least 0.15 eV. Its barrier is r²SCAN's highest saddle over the start, with no zero-point energy or correction for images. Where it has several, those within 0.1 eV of that one were tested too, and some lower ones, as where its prefactor is large. Its rate adds the waiting time over any of them that lengthens the wait by a quarter or more in some method. An untested one may still be the slowest. A rate is along that one way, and counts no time in any minimum but the start. A hop's end may fall further. A single hop may be undone, so these aren't the activation energies of diffusion. A hop is a site's lowest of its sort in r²SCAN, even where the defect would sooner ionise. A site has no value where none of that sort was converged, and may have none where its search suggests a lower one, so those that have one needn't be typical. Nor has it one in a method in which the hop is shallow, with a filled level at its start or a counted saddle over the conduction edge or within 0.3 eV of it. Rates are from harmonic transition-state theory with quantum modes and no thermal expansion, times Skodje and Truhlar's tunnelling factor for a parabolic barrier. A prefactor is one saddle's rate divided by exp(−barrier/kT), so it includes the zero-point energy, which the barrier leaves out. Every method's rate has r²SCAN's prefactor, in which any other mode within 15 cm⁻¹ of zero counts as 15. Two sites of a cell that give the same values, as where they lead to one form, count once. The methods share their sites, so they can agree on a difference that is only the sites' scatter, and the margin is only about one standard error of a difference. A random sample of defects was repeated, across some tens of amorphous oxides of In or Sn with various other cations. Against the RPA at the same structures, 227 barriers differed by 14% of their mean in r²SCAN, 8% in HSE06, 7% in DD-PBE0 and 18% in HISS (root mean squares). On average r²SCAN's were 7% lower, and HISS's 7% higher. The following tests are of the same methods in amorphous In–Ga–Zn oxides, and not in this film. Converged again in cells eight times as large, in r²SCAN at the lower cutoff, 61 barriers moved by 0.10 eV (root mean square; 12% of their mean), and most where the defect rearranges the film widely. Nine more had saddles whose filled level lay over r²SCAN's conduction edge or within 0.3 eV of it, and at least four of those ionised. Even with their electrons kept at the defect, the nine fell by 25% on average (17% in HSE06 at those structures), and two by over 75%. Nothing that this method gives for defects in this film has been checked against measurements. Against six measured amorphous oxides with Sn or Mg, HSE06's gaps were on average 31% too narrow, and HISS's and DD-PBE0's 12 and 15% off (root mean squares). What follows is of the same method in oxides of In, Ga and Zn alone. We found no measured barrier or rate that is known to be this defect's, so these values are unchecked. Models of films' anneals and transistors' drift that were built on like calculations have missed their tests against measurements."}, {"for": ["In:Ga:Zn = 1:1:1, in cells of 168 atoms, cooled at 10 K/ps"], "about": "Plane-wave PAW DFT, in periodic amorphous cells of about 72 metal atoms that a learned potential quenched and r²SCAN relaxed. r²SCAN found the structures, and the hybrids are single points there. DD-PBE0 has 1/ε∞ of exact exchange, and HISS is a double range-separated hybrid. \"HSE06, relaxed\" is no single point, but has each structure converged again in HSE06. At each charge DFT relaxed starting structures about the site, and for a full shell that stayed there a learned potential proposed more. The lowest form at the site was taken, which needn't be the lowest in the cell. Where hops were searched, it then settled, step by step, into any lower minimum that it reaches with its electrons kept, either over less than 0.2 eV or, if that minimum is no hop away, by a way no higher than its lowest hop. Values are for the settled form unless they say otherwise. Only forms with the H on metal were searched, and a hydroxyl beside trapped electrons may lie lower. Further electrons count as the defect's if a metal within 4.2 Å of the H has a good share of them, so their trap may be a new bond beside it. Some starts at −1 moved metals or an O by 1 to 3 Å to make room for one, and how fast such a form arises is unknown. The learned potential followed up only the first round of those starts, and only where that gave a new or lower form. A hop moves an O or H by over 1.5 Å to another site, or changes what an H is bonded to. It keeps any trapped electrons at every minimum and saddle on its way, and in r²SCAN has a barrier back of at least 0.15 eV. Its barrier is r²SCAN's highest saddle over the start, with no zero-point energy or correction for images. Where it has several, those within 0.1 eV of that one were tested too, and some lower ones, as where its prefactor is large. Its rate adds the waiting time over any of them that lengthens the wait by a quarter or more in some method. An untested one may still be the slowest. A rate is along that one way, and counts no time in any minimum but the start. A hop's end may fall further. A single hop may be undone, so these aren't the activation energies of diffusion. A hop is a site's lowest of its sort in r²SCAN, even where the defect would sooner ionise. A site has no value where none of that sort was converged, and may have none where its search suggests a lower one, so those that have one needn't be typical. Nor has it one in a method in which the hop is shallow, with a filled level at its start or a counted saddle over the conduction edge or within 0.3 eV of it. Rates are from harmonic transition-state theory with quantum modes and no thermal expansion, times Skodje and Truhlar's tunnelling factor for a parabolic barrier. A prefactor is one saddle's rate divided by exp(−barrier/kT), so it includes the zero-point energy, which the barrier leaves out. Every method's rate has r²SCAN's prefactor, in which any other mode within 15 cm⁻¹ of zero counts as 15. Two sites of a cell that give the same values, as where they lead to one form, count once. The methods share their sites, so they can agree on a difference that is only the sites' scatter, and the margin is only about one standard error of a difference. Against the RPA at the same structures, 36 barriers of defects with H were on average 12% lower in r²SCAN, and 7 to 8% in HSE06 and DD-PBE0, while HISS's scattered by 12%. For 24 of bare vacancies, the root mean square difference was 5% in HSE06 and DD-PBE0, 10% in r²SCAN and 14% in HISS. Converged again in cells eight times as large, in r²SCAN at the lower cutoff, 61 barriers moved by 0.10 eV (root mean square; 12% of their mean), and most where the defect rearranges the film widely. Nine more had saddles whose filled level lay over r²SCAN's conduction edge or within 0.3 eV of it, and at least four of those ionised. Even with their electrons kept at the defect, the nine fell by 25% on average (17% in HSE06 at those structures), and two by over 75%. We found no measured barrier or rate that is known to be this defect's, so these values are unchecked. Models of films' anneals and transistors' drift that were built on like calculations have missed their tests against measurements."}], "members": [{"member": "In:Ga:Mg = 1:1:1, in cells of 154 atoms, cooled at 30 K/ps", "note": "Over 12 of 12 sites, with a standard error of about 0.53.", "r²SCAN": 5.9, "HSE06": 5.6, "DD-PBE0": 5.1, "HISS": 4.1, "HSE06, relaxed": 5.6}, {"member": "In:Ga:Zn = 1:1:1, in cells of 168 atoms, cooled at 10 K/ps", "note": "Over 42 of 48 sites, with a standard error of about 0.29. In r²SCAN the defect would probably ionise first at 6 of them.", "r²SCAN": 4.4, "HSE06": 4.0, "DD-PBE0": 3.7, "HISS": 2.4, "HSE06, relaxed": 4.0}, {"member": "In:Ga:Sn = 1:1:1, in cells of 152 atoms, cooled at 30 K/ps", "note": "Over 5 of 6 sites, with a standard error of about 1.53. In r²SCAN the defect would probably ionise first at 1 of them.", "r²SCAN": 4.7, "HSE06": 4.5, "DD-PBE0": 4.2, "HISS": 2.7, "HSE06, relaxed": 4.4}], "agreement": {"margin": 2.16, "all methods": {"on_each_member's_sign": {"agree": 3, "disagree": 0}, "on_each_pair's_order": {"agree": 0, "disagree": 0, "too_close_to_tell": 3}}, "HSE06 against r²SCAN": {"on_each_member's_sign": {"agree": 3, "disagree": 0}, "on_each_pair's_order": {"agree": 0, "disagree": 0, "too_close_to_tell": 3}, "mean_difference": -0.3, "mean_absolute_difference_as_percent_of_the_mean_size": 6.0, "mean_absolute_difference_in_changes_between_members_as_percent_of_their_mean_size": null}, "DD-PBE0 against r²SCAN": {"on_each_member's_sign": {"agree": 3, "disagree": 0}, "on_each_pair's_order": {"agree": 0, "disagree": 0, "too_close_to_tell": 3}, "mean_difference": -0.667, "mean_absolute_difference_as_percent_of_the_mean_size": 13.3, "mean_absolute_difference_in_changes_between_members_as_percent_of_their_mean_size": null}, "HISS against r²SCAN": {"on_each_member's_sign": {"agree": 3, "disagree": 0}, "on_each_pair's_order": {"agree": 0, "disagree": 0, "too_close_to_tell": 3}, "mean_difference": -1.93, "mean_absolute_difference_as_percent_of_the_mean_size": 38.7, "mean_absolute_difference_in_changes_between_members_as_percent_of_their_mean_size": null}, "HSE06, relaxed against r²SCAN": {"on_each_member's_sign": {"agree": 3, "disagree": 0}, "on_each_pair's_order": {"agree": 0, "disagree": 0, "too_close_to_tell": 3}, "mean_difference": -0.333, "mean_absolute_difference_as_percent_of_the_mean_size": 6.7, "mean_absolute_difference_in_changes_between_members_as_percent_of_their_mean_size": null}}}, {"quantity": "the mean over sites of the barrier of the lowest hop found at charge +1 (H moves among the metals), in eV", "methods_and_checks": [{"for": ["In:Ga:Mg = 1:1:1, in cells of 154 atoms, cooled at 30 K/ps"], "about": "Plane-wave PAW DFT, in periodic amorphous cells of 52 to 72 metal atoms that a learned potential quenched and r²SCAN relaxed. r²SCAN found the structures, and the hybrids are single points there. DD-PBE0 has 1/ε∞ of exact exchange, and HISS is a double range-separated hybrid. \"HSE06, relaxed\" is no single point, but has each structure converged again in HSE06. At each charge DFT relaxed starting structures about the site, and for a full shell that stayed there a learned potential proposed more. The lowest form at the site was taken, which needn't be the lowest in the cell. Where hops were searched, it then settled, step by step, into any lower minimum that it reaches with its electrons kept, either over less than 0.2 eV or, if that minimum is no hop away, by a way no higher than its lowest hop. Values are for the settled form unless they say otherwise. Only forms with the H on metal were searched, and a hydroxyl beside trapped electrons may lie lower, as one did by 1.1 eV in r²SCAN in a cell of amorphous SnO₂. Further electrons count as the defect's if a metal within 4.2 Å of the H has a good share of them, so their trap may be a new bond beside it. Some starts at −1 moved metals, an O or the H by 1 to 3 Å to make room for one, and how fast such a form arises is unknown. The learned potential followed up only the first round of those starts, and only where that gave a new or lower form. A hop moves an O or H by over 1.5 Å to another site, or changes what an H is bonded to. It keeps any trapped electrons at every minimum and saddle on its way, and in r²SCAN has a barrier back of at least 0.15 eV. Its barrier is r²SCAN's highest saddle over the start, with no zero-point energy or correction for images. Where it has several, those within 0.1 eV of that one were tested too, and some lower ones, as where its prefactor is large. Its rate adds the waiting time over any of them that lengthens the wait by a quarter or more in some method. An untested one may still be the slowest. A rate is along that one way, and counts no time in any minimum but the start. A hop's end may fall further. A single hop may be undone, so these aren't the activation energies of diffusion. A hop is a site's lowest of its sort in r²SCAN, even where the defect would sooner ionise. A site has no value where none of that sort was converged, and may have none where its search suggests a lower one, so those that have one needn't be typical. Nor has it one in a method in which the hop is shallow, with a filled level at its start or a counted saddle over the conduction edge or within 0.3 eV of it. Two sites of a cell that give the same values, as where they lead to one form, count once. The methods share their sites, so they can agree on a difference that is only the sites' scatter, and the margin is only about one standard error of a difference. A random sample of defects was repeated, across some tens of amorphous oxides of In or Sn with various other cations. Against the RPA at the same structures, 227 barriers differed by 14% of their mean in r²SCAN, 8% in HSE06, 7% in DD-PBE0 and 18% in HISS (root mean squares). On average r²SCAN's were 7% lower, and HISS's 7% higher. The following tests are of the same methods in amorphous In–Ga–Zn oxides, and not in this film. Converged again in cells eight times as large, in r²SCAN at the lower cutoff, 61 barriers moved by 0.10 eV (root mean square; 12% of their mean), and most where the defect rearranges the film widely. Nine more had saddles whose filled level lay over r²SCAN's conduction edge or within 0.3 eV of it, and at least four of those ionised. Even with their electrons kept at the defect, the nine fell by 25% on average (17% in HSE06 at those structures), and two by over 75%. Nothing that this method gives for defects in this film has been checked against measurements. Against six measured amorphous oxides with Sn or Mg, HSE06's gaps were on average 31% too narrow, and HISS's and DD-PBE0's 12 and 15% off (root mean squares). What follows is of the same method in oxides of In, Ga and Zn alone. We found no measured barrier or rate that is known to be this defect's, so these values are unchecked. Models of films' anneals and transistors' drift that were built on like calculations have missed their tests against measurements."}, {"for": ["In:Ga:Zn = 1:1:1, in cells of 168 atoms, cooled at 10 K/ps"], "about": "Plane-wave PAW DFT, in periodic amorphous cells of about 72 metal atoms that a learned potential quenched and r²SCAN relaxed. r²SCAN found the structures, and the hybrids are single points there. DD-PBE0 has 1/ε∞ of exact exchange, and HISS is a double range-separated hybrid. \"HSE06, relaxed\" is no single point, but has each structure converged again in HSE06. At each charge DFT relaxed starting structures about the site, and for a full shell that stayed there a learned potential proposed more. The lowest form at the site was taken, which needn't be the lowest in the cell. Where hops were searched, it then settled, step by step, into any lower minimum that it reaches with its electrons kept, either over less than 0.2 eV or, if that minimum is no hop away, by a way no higher than its lowest hop. Values are for the settled form unless they say otherwise. Only forms with the H on metal were searched, and a hydroxyl beside trapped electrons may lie lower. Further electrons count as the defect's if a metal within 4.2 Å of the H has a good share of them, so their trap may be a new bond beside it. Some starts at −1 moved metals or an O by 1 to 3 Å to make room for one, and how fast such a form arises is unknown. The learned potential followed up only the first round of those starts, and only where that gave a new or lower form. A hop moves an O or H by over 1.5 Å to another site, or changes what an H is bonded to. It keeps any trapped electrons at every minimum and saddle on its way, and in r²SCAN has a barrier back of at least 0.15 eV. Its barrier is r²SCAN's highest saddle over the start, with no zero-point energy or correction for images. Where it has several, those within 0.1 eV of that one were tested too, and some lower ones, as where its prefactor is large. Its rate adds the waiting time over any of them that lengthens the wait by a quarter or more in some method. An untested one may still be the slowest. A rate is along that one way, and counts no time in any minimum but the start. A hop's end may fall further. A single hop may be undone, so these aren't the activation energies of diffusion. A hop is a site's lowest of its sort in r²SCAN, even where the defect would sooner ionise. A site has no value where none of that sort was converged, and may have none where its search suggests a lower one, so those that have one needn't be typical. Nor has it one in a method in which the hop is shallow, with a filled level at its start or a counted saddle over the conduction edge or within 0.3 eV of it. Two sites of a cell that give the same values, as where they lead to one form, count once. The methods share their sites, so they can agree on a difference that is only the sites' scatter, and the margin is only about one standard error of a difference. Against the RPA at the same structures, 36 barriers of defects with H were on average 12% lower in r²SCAN, and 7 to 8% in HSE06 and DD-PBE0, while HISS's scattered by 12%. For 24 of bare vacancies, the root mean square difference was 5% in HSE06 and DD-PBE0, 10% in r²SCAN and 14% in HISS. Converged again in cells eight times as large, in r²SCAN at the lower cutoff, 61 barriers moved by 0.10 eV (root mean square; 12% of their mean), and most where the defect rearranges the film widely. Nine more had saddles whose filled level lay over r²SCAN's conduction edge or within 0.3 eV of it, and at least four of those ionised. Even with their electrons kept at the defect, the nine fell by 25% on average (17% in HSE06 at those structures), and two by over 75%. We found no measured barrier or rate that is known to be this defect's, so these values are unchecked. Models of films' anneals and transistors' drift that were built on like calculations have missed their tests against measurements."}], "members": [{"member": "In:Ga:Mg = 1:1:1, in cells of 154 atoms, cooled at 30 K/ps", "note": "Over 11 of 12 sites, with a standard error of about 0.20.", "r²SCAN": 1.7, "HSE06": 1.71, "DD-PBE0": 1.74, "HISS": 1.83, "HSE06, relaxed": 1.71}, {"member": "In:Ga:Zn = 1:1:1, in cells of 168 atoms, cooled at 10 K/ps", "note": "Over 31 of 48 sites, with a standard error of about 0.13. In r²SCAN the defect would probably ionise first at 3 of them.", "r²SCAN": 1.77, "HSE06": 1.81, "DD-PBE0": 1.82, "HISS": 1.91, "HSE06, relaxed": 1.8}], "agreement": {"margin": 0.28, "all methods": {"on_each_member's_sign": {"agree": 2, "disagree": 0}, "on_each_pair's_order": {"agree": 0, "disagree": 0, "too_close_to_tell": 1}}, "HSE06 against r²SCAN": {"on_each_member's_sign": {"agree": 2, "disagree": 0}, "on_each_pair's_order": {"agree": 0, "disagree": 0, "too_close_to_tell": 1}, "mean_difference": 0.025, "mean_absolute_difference_as_percent_of_the_mean_size": 1.4, "mean_absolute_difference_in_changes_between_members_as_percent_of_their_mean_size": null}, "DD-PBE0 against r²SCAN": {"on_each_member's_sign": {"agree": 2, "disagree": 0}, "on_each_pair's_order": {"agree": 0, "disagree": 0, "too_close_to_tell": 1}, "mean_difference": 0.045, "mean_absolute_difference_as_percent_of_the_mean_size": 2.6, "mean_absolute_difference_in_changes_between_members_as_percent_of_their_mean_size": null}, "HISS against r²SCAN": {"on_each_member's_sign": {"agree": 2, "disagree": 0}, "on_each_pair's_order": {"agree": 0, "disagree": 0, "too_close_to_tell": 1}, "mean_difference": 0.135, "mean_absolute_difference_as_percent_of_the_mean_size": 7.8, "mean_absolute_difference_in_changes_between_members_as_percent_of_their_mean_size": null}, "HSE06, relaxed against r²SCAN": {"on_each_member's_sign": {"agree": 2, "disagree": 0}, "on_each_pair's_order": {"agree": 0, "disagree": 0, "too_close_to_tell": 1}, "mean_difference": 0.02, "mean_absolute_difference_as_percent_of_the_mean_size": 1.2, "mean_absolute_difference_in_changes_between_members_as_percent_of_their_mean_size": null}}}, {"quantity": "the mean over sites of log10 of the rate per second of the lowest hop found at charge +1 (H moves among the metals), at 400 °C", "methods_and_checks": [{"for": ["In:Ga:Mg = 1:1:1, in cells of 154 atoms, cooled at 30 K/ps"], "about": "Plane-wave PAW DFT, in periodic amorphous cells of 52 to 72 metal atoms that a learned potential quenched and r²SCAN relaxed. r²SCAN found the structures, and the hybrids are single points there. DD-PBE0 has 1/ε∞ of exact exchange, and HISS is a double range-separated hybrid. \"HSE06, relaxed\" is no single point, but has each structure converged again in HSE06. At each charge DFT relaxed starting structures about the site, and for a full shell that stayed there a learned potential proposed more. The lowest form at the site was taken, which needn't be the lowest in the cell. Where hops were searched, it then settled, step by step, into any lower minimum that it reaches with its electrons kept, either over less than 0.2 eV or, if that minimum is no hop away, by a way no higher than its lowest hop. Values are for the settled form unless they say otherwise. Only forms with the H on metal were searched, and a hydroxyl beside trapped electrons may lie lower, as one did by 1.1 eV in r²SCAN in a cell of amorphous SnO₂. Further electrons count as the defect's if a metal within 4.2 Å of the H has a good share of them, so their trap may be a new bond beside it. Some starts at −1 moved metals, an O or the H by 1 to 3 Å to make room for one, and how fast such a form arises is unknown. The learned potential followed up only the first round of those starts, and only where that gave a new or lower form. A hop moves an O or H by over 1.5 Å to another site, or changes what an H is bonded to. It keeps any trapped electrons at every minimum and saddle on its way, and in r²SCAN has a barrier back of at least 0.15 eV. Its barrier is r²SCAN's highest saddle over the start, with no zero-point energy or correction for images. Where it has several, those within 0.1 eV of that one were tested too, and some lower ones, as where its prefactor is large. Its rate adds the waiting time over any of them that lengthens the wait by a quarter or more in some method. An untested one may still be the slowest. A rate is along that one way, and counts no time in any minimum but the start. A hop's end may fall further. A single hop may be undone, so these aren't the activation energies of diffusion. A hop is a site's lowest of its sort in r²SCAN, even where the defect would sooner ionise. A site has no value where none of that sort was converged, and may have none where its search suggests a lower one, so those that have one needn't be typical. Nor has it one in a method in which the hop is shallow, with a filled level at its start or a counted saddle over the conduction edge or within 0.3 eV of it. Rates are from harmonic transition-state theory with quantum modes and no thermal expansion, times Skodje and Truhlar's tunnelling factor for a parabolic barrier. A prefactor is one saddle's rate divided by exp(−barrier/kT), so it includes the zero-point energy, which the barrier leaves out. Every method's rate has r²SCAN's prefactor, in which any other mode within 15 cm⁻¹ of zero counts as 15. Two sites of a cell that give the same values, as where they lead to one form, count once. The methods share their sites, so they can agree on a difference that is only the sites' scatter, and the margin is only about one standard error of a difference. A random sample of defects was repeated, across some tens of amorphous oxides of In or Sn with various other cations. Against the RPA at the same structures, 227 barriers differed by 14% of their mean in r²SCAN, 8% in HSE06, 7% in DD-PBE0 and 18% in HISS (root mean squares). On average r²SCAN's were 7% lower, and HISS's 7% higher. The following tests are of the same methods in amorphous In–Ga–Zn oxides, and not in this film. Converged again in cells eight times as large, in r²SCAN at the lower cutoff, 61 barriers moved by 0.10 eV (root mean square; 12% of their mean), and most where the defect rearranges the film widely. Nine more had saddles whose filled level lay over r²SCAN's conduction edge or within 0.3 eV of it, and at least four of those ionised. Even with their electrons kept at the defect, the nine fell by 25% on average (17% in HSE06 at those structures), and two by over 75%. Nothing that this method gives for defects in this film has been checked against measurements. Against six measured amorphous oxides with Sn or Mg, HSE06's gaps were on average 31% too narrow, and HISS's and DD-PBE0's 12 and 15% off (root mean squares). What follows is of the same method in oxides of In, Ga and Zn alone. We found no measured barrier or rate that is known to be this defect's, so these values are unchecked. Models of films' anneals and transistors' drift that were built on like calculations have missed their tests against measurements."}, {"for": ["In:Ga:Zn = 1:1:1, in cells of 168 atoms, cooled at 10 K/ps"], "about": "Plane-wave PAW DFT, in periodic amorphous cells of about 72 metal atoms that a learned potential quenched and r²SCAN relaxed. r²SCAN found the structures, and the hybrids are single points there. DD-PBE0 has 1/ε∞ of exact exchange, and HISS is a double range-separated hybrid. \"HSE06, relaxed\" is no single point, but has each structure converged again in HSE06. At each charge DFT relaxed starting structures about the site, and for a full shell that stayed there a learned potential proposed more. The lowest form at the site was taken, which needn't be the lowest in the cell. Where hops were searched, it then settled, step by step, into any lower minimum that it reaches with its electrons kept, either over less than 0.2 eV or, if that minimum is no hop away, by a way no higher than its lowest hop. Values are for the settled form unless they say otherwise. Only forms with the H on metal were searched, and a hydroxyl beside trapped electrons may lie lower. Further electrons count as the defect's if a metal within 4.2 Å of the H has a good share of them, so their trap may be a new bond beside it. Some starts at −1 moved metals or an O by 1 to 3 Å to make room for one, and how fast such a form arises is unknown. The learned potential followed up only the first round of those starts, and only where that gave a new or lower form. A hop moves an O or H by over 1.5 Å to another site, or changes what an H is bonded to. It keeps any trapped electrons at every minimum and saddle on its way, and in r²SCAN has a barrier back of at least 0.15 eV. Its barrier is r²SCAN's highest saddle over the start, with no zero-point energy or correction for images. Where it has several, those within 0.1 eV of that one were tested too, and some lower ones, as where its prefactor is large. Its rate adds the waiting time over any of them that lengthens the wait by a quarter or more in some method. An untested one may still be the slowest. A rate is along that one way, and counts no time in any minimum but the start. A hop's end may fall further. A single hop may be undone, so these aren't the activation energies of diffusion. A hop is a site's lowest of its sort in r²SCAN, even where the defect would sooner ionise. A site has no value where none of that sort was converged, and may have none where its search suggests a lower one, so those that have one needn't be typical. Nor has it one in a method in which the hop is shallow, with a filled level at its start or a counted saddle over the conduction edge or within 0.3 eV of it. Rates are from harmonic transition-state theory with quantum modes and no thermal expansion, times Skodje and Truhlar's tunnelling factor for a parabolic barrier. A prefactor is one saddle's rate divided by exp(−barrier/kT), so it includes the zero-point energy, which the barrier leaves out. Every method's rate has r²SCAN's prefactor, in which any other mode within 15 cm⁻¹ of zero counts as 15. Two sites of a cell that give the same values, as where they lead to one form, count once. The methods share their sites, so they can agree on a difference that is only the sites' scatter, and the margin is only about one standard error of a difference. Against the RPA at the same structures, 36 barriers of defects with H were on average 12% lower in r²SCAN, and 7 to 8% in HSE06 and DD-PBE0, while HISS's scattered by 12%. For 24 of bare vacancies, the root mean square difference was 5% in HSE06 and DD-PBE0, 10% in r²SCAN and 14% in HISS. Converged again in cells eight times as large, in r²SCAN at the lower cutoff, 61 barriers moved by 0.10 eV (root mean square; 12% of their mean), and most where the defect rearranges the film widely. Nine more had saddles whose filled level lay over r²SCAN's conduction edge or within 0.3 eV of it, and at least four of those ionised. Even with their electrons kept at the defect, the nine fell by 25% on average (17% in HSE06 at those structures), and two by over 75%. We found no measured barrier or rate that is known to be this defect's, so these values are unchecked. Models of films' anneals and transistors' drift that were built on like calculations have missed their tests against measurements."}], "members": [{"member": "In:Ga:Mg = 1:1:1, in cells of 154 atoms, cooled at 30 K/ps", "note": "Over 11 of 12 sites, with a standard error of about 1.48.", "r²SCAN": 0.9, "HSE06": 0.8, "DD-PBE0": 0.6, "HISS": -0.1, "HSE06, relaxed": 0.8}, {"member": "In:Ga:Zn = 1:1:1, in cells of 168 atoms, cooled at 10 K/ps", "note": "Over 31 of 48 sites, with a standard error of about 0.94. In r²SCAN the defect would probably ionise first at 3 of them.", "r²SCAN": 0.0, "HSE06": -0.3, "DD-PBE0": -0.4, "HISS": -1.1, "HSE06, relaxed": -0.2}], "agreement": {"margin": 2.09, "all methods": {"on_each_member's_sign": {"agree": 0, "disagree": 0, "too_close_to_tell": 2}, "on_each_pair's_order": {"agree": 0, "disagree": 0, "too_close_to_tell": 1}}, "HSE06 against r²SCAN": {"on_each_member's_sign": {"agree": 0, "disagree": 0, "too_close_to_tell": 2}, "on_each_pair's_order": {"agree": 0, "disagree": 0, "too_close_to_tell": 1}, "mean_difference": -0.2, "mean_absolute_difference_as_percent_of_the_mean_size": null, "mean_absolute_difference_in_changes_between_members_as_percent_of_their_mean_size": null}, "DD-PBE0 against r²SCAN": {"on_each_member's_sign": {"agree": 0, "disagree": 0, "too_close_to_tell": 2}, "on_each_pair's_order": {"agree": 0, "disagree": 0, "too_close_to_tell": 1}, "mean_difference": -0.35, "mean_absolute_difference_as_percent_of_the_mean_size": null, "mean_absolute_difference_in_changes_between_members_as_percent_of_their_mean_size": null}, "HISS against r²SCAN": {"on_each_member's_sign": {"agree": 0, "disagree": 0, "too_close_to_tell": 2}, "on_each_pair's_order": {"agree": 0, "disagree": 0, "too_close_to_tell": 1}, "mean_difference": -1.05, "mean_absolute_difference_as_percent_of_the_mean_size": null, "mean_absolute_difference_in_changes_between_members_as_percent_of_their_mean_size": null}, "HSE06, relaxed against r²SCAN": {"on_each_member's_sign": {"agree": 0, "disagree": 0, "too_close_to_tell": 2}, "on_each_pair's_order": {"agree": 0, "disagree": 0, "too_close_to_tell": 1}, "mean_difference": -0.15, "mean_absolute_difference_as_percent_of_the_mean_size": null, "mean_absolute_difference_in_changes_between_members_as_percent_of_their_mean_size": null}}}]}